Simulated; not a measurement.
{"series": "Added O atoms in amorphous In–Ga–Zn oxide (In:Ga:Zn = 2:3:1)", "what_changes": "the site", "about": "These values are gathered from the members' own records, and the series may have further members that aren't given here. A pair of members is compared in the methods that have both. The methods disagree on it if two put it in opposite orders, each by more than any stated margin, and it's otherwise too close to tell if one is within that margin. Signs are counted likewise. A percentage is null where the mean size is within the margin. Agreement between methods doesn't show that they're right.", "quantities": [{"quantity": "the barrier of the lowest hop found at charge −2 (the spare oxide ion moves on), in eV", "methods_and_checks": ["Plane-wave PAW DFT in our DFT code, in periodic amorphous cells of about 72 metal atoms that a learned potential quenched and r²SCAN relaxed. r²SCAN found the structures, and the hybrids are single points there. DD-PBE0 has 1/ε∞ of exact exchange, and HISS is a double range-separated hybrid. Each site is an O that was chosen at random, apart from its cell's others. \"HSE06, relaxed\" is no single point, but has each structure converged again in HSE06. At each charge DFT relaxed starting structures about the site. Where a first round of those gave a form of the wanted sort, with an even number of electrons, a learned potential proposed more. The lowest form of that sort was taken, which needn't be the lowest in the cell. Where hops were searched, it then settled, step by step, into any lower minimum that it reaches with its charge kept, either over less than 0.2 eV or, if that minimum is no hop away, by a way no higher than its lowest hop. The film wasn't annealed about it. At −2 the added O is an oxide ion like the rest, and is taken to be the one that is left over when all O are matched to the perfect film's sites by the least movement. At 0 two O are bonded, as a peroxide. The first starts lay within about 3.5 Å of the chosen O, and were followed wherever they relaxed to. The charge −1, which has one hole within 4.2 Å of the added O, was searched from their forms. A single hole counts as trapped if two atoms have at least 0.45 of its spin in r²SCAN, by Hirshfeld's moments. r²SCAN tends to spread a hole, and to distort the film too little about it. It may find none where a hybrid would, and the hybrids' single points may bind one too weakly. That, or a missed form, would make the correlation energy U too low. So a hole was also relaxed in HSE06 directly, with the metals pushed back from one O near the defect, and the spin set there. It began from r²SCAN's lowest minimum, or from the form with no hole, and r²SCAN's starts may include its result. In \"HSE06, relaxed\", levels and comparisons between sites take the lower of the two forms, unless that hole went over 4.2 Å away. Where it's over 0.1 eV the lower, those comparisons leave out the other methods' values that involve this charge, as a film's means always do. They leave out those values in every method where HSE06's hole didn't stay at the defect, and r²SCAN's lies over 0.2 eV above one that spread or went elsewhere. A hop moves the defect by over 1.5 Å, or changes which anions are bonded to each other. It keeps its charge all the way, and in r²SCAN has a barrier back of at least 0.15 eV. Ways on which the charge leaves for a band weren't aimed at, and don't count. An oxide ion often moves by pushing on the next, so any O within 3 Å of it may make that move. But where the spare's own place moves no more than 1.5 Å, it's called a rearrangement, and isn't ranked among the ion's hops. A peroxide's paths were searched without spin, so a lower one on which its two holes part would be missed. A hop's barrier is r²SCAN's highest saddle over the start, with no zero-point energy or correction for images. Where it has several, those within 0.1 eV of that one were tested too, and some lower ones, as where its prefactor is large. So was every saddle at which a peroxide's bond is over 1.6 Å long, or shared with a third O, as the hybrids raise those. Its rate adds the waiting time over any of them that lengthens the wait by a quarter or more in some method. An untested one may still be the slowest. A rate is along that one way, and counts no time in any minimum but the start. A hop's end may fall further. A single hop may be undone, so these aren't the activation energies of diffusion. A hop is a site's lowest of its sort in r²SCAN, even where the defect would sooner ionise. A site has no value where none of that sort was converged, and may have none where its search suggests a lower one, so those that have one needn't be typical. Nor has it one in a method in which the hop is shallow, with a filled level at its start or a counted saddle over the conduction edge or within 0.3 eV of it. Of a site's hops that end with the same sort of bonds among anions, only the lowest counts, and none does where a lower way was left unjoined. At 14 sites of seven such defects in two compositions, r²SCAN's search was repeated with about twice the starts and paths. Two, of F and Cl in an O's place, found lower starts and hadn't ended. Of the others' 14 lowest barriers, eight stayed within 0.05 eV, and six fell, by 3 to 23%, so a lower hop is often missed. Converged again in cells four times as large, in r²SCAN at the lower cutoff, 13 barriers moved by 0.06 eV (root mean square; 4% of their mean), and one of them by about 20%. Another, which moves 26 atoms, didn't converge there. At the same structures, 94 r²SCAN barriers, none of them O₂'s, differed in VASP by 0.05 eV (root mean square; 4% of their mean), and the oxide ion's by 9%. Against the RPA at the same structures, 131 barriers of F, Cl, N₂ and the oxide ion differed by 8% in r²SCAN, 4% in HSE06, 5% in DD-PBE0 and 14% in HISS (root mean squares, over their mean of 1.3 eV). But 31 of a peroxide were on average 5% under the RPA's in r²SCAN, and 28% over it in HSE06, 33% in DD-PBE0 and 55% in HISS. These defects' prefactors weren't tested, and nor was the harmonic approximation. We know of no measured barrier or rate that is surely this defect's, so these values are unchecked."], "members": [{"member": "cell 1, site 162", "note": "Its own metals are In2GaZn.", "r²SCAN": 0.53, "HSE06": 0.42, "DD-PBE0": 0.39, "HISS": 0.28, "HSE06, relaxed": 0.42}, {"member": "cell 1, site 82", "note": "Its own metals are In3Zn. With electrons at the conduction edge, in some method it may sooner change its charge.", "r²SCAN": 1.12, "HSE06": 1.11, "DD-PBE0": 1.13, "HISS": 1.2, "HSE06, relaxed": 1.11}, {"member": "cell 2, site 158", "note": "Its own metals are In3. With electrons at the conduction edge, in some method it may sooner change its charge.", "r²SCAN": 0.89, "HSE06": 0.88, "DD-PBE0": 0.87, "HISS": 0.85, "HSE06, relaxed": 0.87}, {"member": "cell 2, site 93", "note": "Its own metals are GaZn2.", "r²SCAN": 0.39, "HSE06": 0.41, "DD-PBE0": 0.46, "HISS": 0.69, "HSE06, relaxed": 0.42}, {"member": "cell 3, site 127", "note": "Its own metals are Ga2Zn.", "r²SCAN": 0.82, "HSE06": 0.77, "DD-PBE0": 0.76, "HISS": 0.73, "HSE06, relaxed": 0.8}, {"member": "cell 3, site 137", "note": "Its own metals are InGa2Zn.", "r²SCAN": 0.37, "HSE06": 0.4, "DD-PBE0": 0.43, "HISS": 0.62, "HSE06, relaxed": 0.39}, {"member": "cell 4, site 146", "note": "Its own metals are In2Ga2.", "r²SCAN": 1.04, "HSE06": 1.0, "DD-PBE0": 1.0, "HISS": 1.04}, {"member": "cell 4, site 168", "note": "Its own metals are In2Ga. With electrons at the conduction edge, in some method it may sooner change its charge.", "r²SCAN": 1.43, "HSE06": 1.34, "DD-PBE0": 1.31, "HISS": 1.17, "HSE06, relaxed": 1.34}, {"member": "cell 5, site 104", "note": "Its own metals are In2GaZn. It starts from a lower form than the first search's, into which it settled.", "r²SCAN": 0.92, "HSE06": 1.06, "DD-PBE0": 1.12, "HISS": 1.38, "HSE06, relaxed": 1.07}, {"member": "cell 5, site 122", "note": "Its own metals are InGa3. Its defect led to a lower form of the cell.", "r²SCAN": 1.0, "HSE06": 1.01, "DD-PBE0": 1.03, "HISS": 1.17, "HSE06, relaxed": 1.01}, {"member": "cell 6, site 103", "note": "Its own metals are InGa2Zn.", "r²SCAN": 1.05, "HSE06": 0.94, "DD-PBE0": 0.93, "HISS": 0.86, "HSE06, relaxed": 0.95}, {"member": "cell 6, site 72", "note": "Its own metals are InGaZn. It starts from a lower form than the first search's, into which it settled.", "r²SCAN": 0.97, "HSE06": 1.0, "DD-PBE0": 1.02, "HISS": 1.14, "HSE06, relaxed": 1.0}, {"member": "cell 7, site 124", "note": "Its own metals are In2Ga2.", "r²SCAN": 0.55, "HSE06": 0.63, "DD-PBE0": 0.65, "HISS": 0.74, "HSE06, relaxed": 0.64}, {"member": "cell 7, site 93", "note": "Its own metals are InGa2.", "r²SCAN": 0.9, "HSE06": 1.04, "DD-PBE0": 1.08, "HISS": 1.22, "HSE06, relaxed": 1.06}, {"member": "cell 8, site 117", "note": "Its own metals are In3Ga. It starts from a lower form than the first search's, into which it settled.", "r²SCAN": 1.16, "HSE06": 1.1, "DD-PBE0": 1.09, "HISS": 1.14, "HSE06, relaxed": 1.11}, {"member": "cell 8, site 137", "note": "Its own metals are In2Ga2.", "r²SCAN": 0.64, "HSE06": 0.62, "DD-PBE0": 0.6, "HISS": 0.51, "HSE06, relaxed": 0.64}], "agreement": {"margin": 0.05, "all methods": {"on_each_member's_sign": {"agree": 16, "disagree": 0}, "on_each_pair's_order": {"agree": 78, "disagree": 17, "too_close_to_tell": 25}}, "HSE06 against r²SCAN": {"on_each_member's_sign": {"agree": 16, "disagree": 0}, "on_each_pair's_order": {"agree": 95, "disagree": 4, "too_close_to_tell": 21}, "mean_difference": -0.00312, "mean_absolute_difference_as_percent_of_the_mean_size": 6.9, "mean_absolute_difference_in_changes_between_members_as_percent_of_their_mean_size": 26.0}, "DD-PBE0 against r²SCAN": {"on_each_member's_sign": {"agree": 16, "disagree": 0}, "on_each_pair's_order": {"agree": 93, "disagree": 8, "too_close_to_tell": 19}, "mean_difference": 0.00563, "mean_absolute_difference_as_percent_of_the_mean_size": 9.5, "mean_absolute_difference_in_changes_between_members_as_percent_of_their_mean_size": 34.8}, "HISS against r²SCAN": {"on_each_member's_sign": {"agree": 16, "disagree": 0}, "on_each_pair's_order": {"agree": 78, "disagree": 17, "too_close_to_tell": 25}, "mean_difference": 0.06, "mean_absolute_difference_as_percent_of_the_mean_size": 21.2, "mean_absolute_difference_in_changes_between_members_as_percent_of_their_mean_size": 75.1}, "HSE06, relaxed against r²SCAN": {"on_each_member's_sign": {"agree": 15, "disagree": 0}, "on_each_pair's_order": {"agree": 83, "disagree": 4, "too_close_to_tell": 18}, "mean_difference": 0.006, "mean_absolute_difference_as_percent_of_the_mean_size": 7.0, "mean_absolute_difference_in_changes_between_members_as_percent_of_their_mean_size": 26.4}}}, {"quantity": "the barrier of the lowest hop found at charge 0 (the O–O bond passes to another pair of O), in eV", "methods_and_checks": ["Plane-wave PAW DFT in our DFT code, in periodic amorphous cells of about 72 metal atoms that a learned potential quenched and r²SCAN relaxed. r²SCAN found the structures, and the hybrids are single points there. DD-PBE0 has 1/ε∞ of exact exchange, and HISS is a double range-separated hybrid. Each site is an O that was chosen at random, apart from its cell's others. \"HSE06, relaxed\" is no single point, but has each structure converged again in HSE06. At each charge DFT relaxed starting structures about the site. Where a first round of those gave a form of the wanted sort, with an even number of electrons, a learned potential proposed more. The lowest form of that sort was taken, which needn't be the lowest in the cell. Where hops were searched, it then settled, step by step, into any lower minimum that it reaches with its charge kept, either over less than 0.2 eV or, if that minimum is no hop away, by a way no higher than its lowest hop. The film wasn't annealed about it. At −2 the added O is an oxide ion like the rest, and is taken to be the one that is left over when all O are matched to the perfect film's sites by the least movement. At 0 two O are bonded, as a peroxide. The first starts lay within about 3.5 Å of the chosen O, and were followed wherever they relaxed to. The charge −1, which has one hole within 4.2 Å of the added O, was searched from their forms. A single hole counts as trapped if two atoms have at least 0.45 of its spin in r²SCAN, by Hirshfeld's moments. r²SCAN tends to spread a hole, and to distort the film too little about it. It may find none where a hybrid would, and the hybrids' single points may bind one too weakly. That, or a missed form, would make the correlation energy U too low. So a hole was also relaxed in HSE06 directly, with the metals pushed back from one O near the defect, and the spin set there. It began from r²SCAN's lowest minimum, or from the form with no hole, and r²SCAN's starts may include its result. In \"HSE06, relaxed\", levels and comparisons between sites take the lower of the two forms, unless that hole went over 4.2 Å away. Where it's over 0.1 eV the lower, those comparisons leave out the other methods' values that involve this charge, as a film's means always do. They leave out those values in every method where HSE06's hole didn't stay at the defect, and r²SCAN's lies over 0.2 eV above one that spread or went elsewhere. A hop moves the defect by over 1.5 Å, or changes which anions are bonded to each other. It keeps its charge all the way, and in r²SCAN has a barrier back of at least 0.15 eV. Ways on which the charge leaves for a band weren't aimed at, and don't count. An oxide ion often moves by pushing on the next, so any O within 3 Å of it may make that move. But where the spare's own place moves no more than 1.5 Å, it's called a rearrangement, and isn't ranked among the ion's hops. A peroxide's paths were searched without spin, so a lower one on which its two holes part would be missed. A hop's barrier is r²SCAN's highest saddle over the start, with no zero-point energy or correction for images. Where it has several, those within 0.1 eV of that one were tested too, and some lower ones, as where its prefactor is large. So was every saddle at which a peroxide's bond is over 1.6 Å long, or shared with a third O, as the hybrids raise those. Its rate adds the waiting time over any of them that lengthens the wait by a quarter or more in some method. An untested one may still be the slowest. A rate is along that one way, and counts no time in any minimum but the start. A hop's end may fall further. A single hop may be undone, so these aren't the activation energies of diffusion. A hop is a site's lowest of its sort in r²SCAN, even where the defect would sooner ionise. A site has no value where none of that sort was converged, and may have none where its search suggests a lower one, so those that have one needn't be typical. Nor has it one in a method in which the hop is shallow, with a filled level at its start or a counted saddle over the conduction edge or within 0.3 eV of it. Of a site's hops that end with the same sort of bonds among anions, only the lowest counts, and none does where a lower way was left unjoined. At 14 sites of seven such defects in two compositions, r²SCAN's search was repeated with about twice the starts and paths. Two, of F and Cl in an O's place, found lower starts and hadn't ended. Of the others' 14 lowest barriers, eight stayed within 0.05 eV, and six fell, by 3 to 23%, so a lower hop is often missed. Converged again in cells four times as large, in r²SCAN at the lower cutoff, 13 barriers moved by 0.06 eV (root mean square; 4% of their mean), and one of them by about 20%. Another, which moves 26 atoms, didn't converge there. At the same structures, 94 r²SCAN barriers, none of them O₂'s, differed in VASP by 0.05 eV (root mean square; 4% of their mean), and the oxide ion's by 9%. Against the RPA at the same structures, 131 barriers of F, Cl, N₂ and the oxide ion differed by 8% in r²SCAN, 4% in HSE06, 5% in DD-PBE0 and 14% in HISS (root mean squares, over their mean of 1.3 eV). But 31 of a peroxide were on average 5% under the RPA's in r²SCAN, and 28% over it in HSE06, 33% in DD-PBE0 and 55% in HISS. These defects' prefactors weren't tested, and nor was the harmonic approximation. We know of no measured barrier or rate that is surely this defect's, so these values are unchecked."], "members": [{"member": "cell 1, site 162", "note": "With electrons at the conduction edge, in some method it may sooner change its charge.", "r²SCAN": 1.07, "HSE06": 1.4, "DD-PBE0": 1.46, "HISS": 1.67, "HSE06, relaxed": 1.41}, {"member": "cell 1, site 82", "note": "With electrons at the conduction edge, in some method it may sooner change its charge.", "r²SCAN": 0.9, "HSE06": 1.23, "DD-PBE0": 1.3, "HISS": 1.54, "HSE06, relaxed": 1.24}, {"member": "cell 2, site 158", "note": "With electrons at the conduction edge, in some method it may sooner change its charge.", "r²SCAN": 1.39, "HSE06": 1.76, "DD-PBE0": 1.82, "HISS": 2.05, "HSE06, relaxed": 1.74}, {"member": "cell 2, site 93", "note": "With electrons at the conduction edge, in some method it may sooner change its charge.", "r²SCAN": 0.84, "HSE06": 1.33, "DD-PBE0": 1.42, "HISS": 1.73, "HSE06, relaxed": 1.32}, {"member": "cell 3, site 127", "note": "With electrons at the conduction edge, in some method it may sooner change its charge.", "r²SCAN": 0.68, "HSE06": 1.02, "DD-PBE0": 1.08, "HISS": 1.28, "HSE06, relaxed": 1.04}, {"member": "cell 3, site 137", "note": "With electrons at the conduction edge, in some method it may sooner change its charge.", "r²SCAN": 1.27, "HSE06": 1.5, "DD-PBE0": 1.54, "HISS": 1.68, "HSE06, relaxed": 1.49}, {"member": "cell 4, site 146", "note": "With electrons at the conduction edge, in some method it may sooner change its charge.", "r²SCAN": 1.12, "HSE06": 1.52, "DD-PBE0": 1.61, "HISS": 1.91, "HSE06, relaxed": 1.52}, {"member": "cell 4, site 168", "note": "It starts from a lower form than the first search's, into which it settled. With electrons at the conduction edge, in some method it may sooner change its charge.", "r²SCAN": 1.34, "HSE06": 1.61, "DD-PBE0": 1.65, "HISS": 1.83, "HSE06, relaxed": 1.6}, {"member": "cell 5, site 104", "note": "With electrons at the conduction edge, in some method it may sooner change its charge.", "r²SCAN": 1.38, "HSE06": 1.8, "DD-PBE0": 1.89, "HISS": 2.22, "HSE06, relaxed": 1.8}, {"member": "cell 5, site 122", "note": "Its defect led to a lower form of the cell. It starts from a lower form than the first search's, into which it settled. With electrons at the conduction edge, in some method it may sooner change its charge.", "r²SCAN": 0.59, "HSE06": 0.92, "DD-PBE0": 0.99, "HISS": 1.17, "HSE06, relaxed": 0.93}, {"member": "cell 6, site 103", "note": "With electrons at the conduction edge, in some method it may sooner change its charge.", "r²SCAN": 1.0, "HSE06": 1.38, "DD-PBE0": 1.46, "HISS": 1.71, "HSE06, relaxed": 1.4}, {"member": "cell 6, site 72", "note": "It starts from a lower form than the first search's, into which it settled. With electrons at the conduction edge, in some method it may sooner change its charge.", "r²SCAN": 1.2, "HSE06": 1.59, "DD-PBE0": 1.67, "HISS": 1.95, "HSE06, relaxed": 1.59}, {"member": "cell 7, site 124", "note": "With electrons at the conduction edge, in some method it may sooner change its charge.", "r²SCAN": 1.15, "HSE06": 1.47, "DD-PBE0": 1.53, "HISS": 1.74, "HSE06, relaxed": 1.47}, {"member": "cell 7, site 93", "note": "With electrons at the conduction edge, in some method it may sooner change its charge.", "r²SCAN": 1.06, "HSE06": 1.51, "DD-PBE0": 1.6, "HISS": 1.89}, {"member": "cell 8, site 137", "note": "With electrons at the conduction edge, in some method it may sooner change its charge.", "r²SCAN": 1.17, "HSE06": 1.45, "DD-PBE0": 1.49, "HISS": 1.62}], "agreement": {"margin": 0.05, "all methods": {"on_each_member's_sign": {"agree": 15, "disagree": 0}, "on_each_pair's_order": {"agree": 71, "disagree": 13, "too_close_to_tell": 21}}, "HSE06 against r²SCAN": {"on_each_member's_sign": {"agree": 15, "disagree": 0}, "on_each_pair's_order": {"agree": 82, "disagree": 3, "too_close_to_tell": 20}, "mean_difference": 0.355, "mean_absolute_difference_as_percent_of_the_mean_size": 33.0, "mean_absolute_difference_in_changes_between_members_as_percent_of_their_mean_size": 28.9}, "DD-PBE0 against r²SCAN": {"on_each_member's_sign": {"agree": 15, "disagree": 0}, "on_each_pair's_order": {"agree": 78, "disagree": 6, "too_close_to_tell": 21}, "mean_difference": 0.423, "mean_absolute_difference_as_percent_of_the_mean_size": 39.3, "mean_absolute_difference_in_changes_between_members_as_percent_of_their_mean_size": 36.3}, "HISS against r²SCAN": {"on_each_member's_sign": {"agree": 15, "disagree": 0}, "on_each_pair's_order": {"agree": 72, "disagree": 13, "too_close_to_tell": 20}, "mean_difference": 0.655, "mean_absolute_difference_as_percent_of_the_mean_size": 60.8, "mean_absolute_difference_in_changes_between_members_as_percent_of_their_mean_size": 61.3}, "HSE06, relaxed against r²SCAN": {"on_each_member's_sign": {"agree": 13, "disagree": 0}, "on_each_pair's_order": {"agree": 66, "disagree": 2, "too_close_to_tell": 10}, "mean_difference": 0.355, "mean_absolute_difference_as_percent_of_the_mean_size": 33.2, "mean_absolute_difference_in_changes_between_members_as_percent_of_their_mean_size": 25.1}}}, {"quantity": "the level (0/−2) from the conduction edge, in eV", "methods_and_checks": ["Plane-wave PAW DFT in our DFT code, in periodic amorphous cells of about 72 metal atoms that a learned potential quenched and r²SCAN relaxed. r²SCAN found the structures, and the hybrids are single points there. DD-PBE0 has 1/ε∞ of exact exchange, and HISS is a double range-separated hybrid. Each site is an O that was chosen at random, apart from its cell's others. \"HSE06, relaxed\" is no single point, but has each structure converged again in HSE06. At each charge DFT relaxed starting structures about the site. Where a first round of those gave a form of the wanted sort, with an even number of electrons, a learned potential proposed more. The lowest form of that sort was taken, which needn't be the lowest in the cell. Where hops were searched, it then settled, step by step, into any lower minimum that it reaches with its charge kept, either over less than 0.2 eV or, if that minimum is no hop away, by a way no higher than its lowest hop. The film wasn't annealed about it. At −2 the added O is an oxide ion like the rest, and is taken to be the one that is left over when all O are matched to the perfect film's sites by the least movement. At 0 two O are bonded, as a peroxide. The first starts lay within about 3.5 Å of the chosen O, and were followed wherever they relaxed to. The charge −1, which has one hole within 4.2 Å of the added O, was searched from their forms. A single hole counts as trapped if two atoms have at least 0.45 of its spin in r²SCAN, by Hirshfeld's moments. r²SCAN tends to spread a hole, and to distort the film too little about it. It may find none where a hybrid would, and the hybrids' single points may bind one too weakly. That, or a missed form, would make the correlation energy U too low. So a hole was also relaxed in HSE06 directly, with the metals pushed back from one O near the defect, and the spin set there. It began from r²SCAN's lowest minimum, or from the form with no hole, and r²SCAN's starts may include its result. In \"HSE06, relaxed\", levels and comparisons between sites take the lower of the two forms, unless that hole went over 4.2 Å away. Where it's over 0.1 eV the lower, those comparisons leave out the other methods' values that involve this charge, as a film's means always do. They leave out those values in every method where HSE06's hole didn't stay at the defect, and r²SCAN's lies over 0.2 eV above one that spread or went elsewhere. A formation energy has the Fermi level at the same method's conduction edge, counts O from ½O₂ at rest, and has Kumagai and Oba's correction for a charge's images. A level (q/q′) is the Fermi level at which those charges' lowest forms tie. Unless they say otherwise, levels are counted from the same method's conduction edge in the perfect cell, with its atoms at rest, so a positive one is in the band. The valence edge is that cell's highest filled level, and a level under it means that the holes would rather be in the band. Two charges' forms may lie at different places, and what is calculated from both then includes the energy of that move. A site that has no such form, as one that traps nothing, has no value. At 30 sites of ten such defects in three compositions, r²SCAN's search was repeated with up to twice the starts and other random shakes. Of their 55 forms, 51 kept their energy within 0.05 eV. The other four differed by 0.3 to 0.5 eV (20 to 35% of r²SCAN's mean gap), two each way, so a search can miss a lower form. In cells four times as large, relaxed again in r²SCAN at the lower cutoff and with no new search, 55 formation energies moved by 0.13 eV, and 39 levels by 0.12 (root mean squares; both about 9% of that gap). Those of charged added O, of two holes and of two trapped electrons moved by up to 0.5. At the same structures, 16 r²SCAN levels differed in VASP by 0.04 eV, and 47 formation energies by 0.08 (root mean squares; 3 and 6% of that gap). From each method's conduction edge, 27 two-electron levels of added O, and of N, F or Cl in an O's place, lay on average 0.60 eV higher in r²SCAN than in the RPA with G₀W₀'s edge, and 0.42 higher in HSE06 (20 and 14% of G₀W₀'s gap). DD-PBE0's and HISS's differed from the RPA's by 2 and 4% of it (root mean squares). No energy or level of this defect in an amorphous film was compared with a measurement, so those and their trends with composition are unchecked. We found no sound measured energy of a peroxide of In, Ga or Zn. In crystals, the enthalpies of making Li₂O₂, SrO₂ and BaO₂ from their metals' oxides and O₂ were compared with measured ones, at 298 K and with r²SCAN's harmonic modes. HSE06's were too high by 0.29 eV for each added O (a root mean square; 49% of their size), which misses our bar of 0.2 eV, DD-PBE0's by 49%, HISS's by 41% and r²SCAN's by 27%. HSE06's changes between metals were off by 17% of the measured changes, within our bar of 50%. HSE06's gap of amorphous InGaZnO₄ is 21% under measured ones, and DD-PBE0's and HISS's are 8 to 9% over."], "members": [{"member": "cell 1, site 162", "note": "Its charges' forms lie 3.7 Å apart.", "r²SCAN": -0.74, "HSE06": -0.86, "DD-PBE0": -1.28, "HISS": -1.19, "HSE06, relaxed": -0.89}, {"member": "cell 1, site 82", "r²SCAN": -0.93, "HSE06": -1.05, "DD-PBE0": -1.47, "HISS": -1.4, "HSE06, relaxed": -1.08}, {"member": "cell 2, site 158", "note": "Its charges' forms lie 2.1 Å apart.", "r²SCAN": -0.48, "HSE06": -0.67, "DD-PBE0": -1.1, "HISS": -1.09, "HSE06, relaxed": -0.7}, {"member": "cell 2, site 93", "note": "Its charges' forms lie 7.9 Å apart.", "r²SCAN": -0.69, "HSE06": -0.85, "DD-PBE0": -1.29, "HISS": -1.3, "HSE06, relaxed": -0.88}, {"member": "cell 3, site 127", "note": "Its charges' forms lie 6.1 Å apart.", "r²SCAN": -1.06, "HSE06": -1.2, "DD-PBE0": -1.62, "HISS": -1.58, "HSE06, relaxed": -1.24}, {"member": "cell 3, site 137", "note": "Its charges' forms lie 5.0 Å apart.", "r²SCAN": -0.97, "HSE06": -1.2, "DD-PBE0": -1.65, "HISS": -1.72, "HSE06, relaxed": -1.23}, {"member": "cell 4, site 146", "note": "Its charges' forms lie 6.7 Å apart. A form of it settled lower while its hops were searched.", "r²SCAN": -1.01, "HSE06": -1.22, "DD-PBE0": -1.68, "HISS": -1.79, "HSE06, relaxed": -1.26}, {"member": "cell 4, site 168", "note": "A form of it settled lower while its hops were searched.", "r²SCAN": -1.01, "HSE06": -1.19, "DD-PBE0": -1.63, "HISS": -1.64, "HSE06, relaxed": -1.23}, {"member": "cell 5, site 104", "note": "Its charges' forms lie 5.9 Å apart. A form of it settled lower while its hops were searched.", "r²SCAN": -1.08, "HSE06": -1.28, "DD-PBE0": -1.72, "HISS": -1.79, "HSE06, relaxed": -1.3}, {"member": "cell 5, site 122", "note": "Its defect led to a lower form of the cell. Its charges' forms lie 3.9 Å apart. A form of it settled lower while its hops were searched.", "r²SCAN": -1.23, "HSE06": -1.38, "DD-PBE0": -1.81, "HISS": -1.79, "HSE06, relaxed": -1.4}, {"member": "cell 6, site 103", "note": "Its charges' forms lie 2.4 Å apart.", "r²SCAN": -1.01, "HSE06": -1.17, "DD-PBE0": -1.61, "HISS": -1.6, "HSE06, relaxed": -1.2}, {"member": "cell 6, site 72", "note": "Its charges' forms lie 5.0 Å apart. A form of it settled lower while its hops were searched.", "r²SCAN": -0.98, "HSE06": -1.08, "DD-PBE0": -1.49, "HISS": -1.4, "HSE06, relaxed": -1.12}, {"member": "cell 7, site 124", "note": "Its charges' forms lie 8.0 Å apart.", "r²SCAN": -1.21, "HSE06": -1.38, "DD-PBE0": -1.82, "HISS": -1.84, "HSE06, relaxed": -1.44}, {"member": "cell 7, site 93", "note": "Its charges' forms lie 3.8 Å apart.", "r²SCAN": -0.83, "HSE06": -0.96, "DD-PBE0": -1.39, "HISS": -1.35}, {"member": "cell 8, site 117", "note": "Its charges' forms lie 8.1 Å apart. A form of it settled lower while its hops were searched.", "r²SCAN": -1.2, "HSE06": -1.31, "DD-PBE0": -1.73, "HISS": -1.68, "HSE06, relaxed": -1.35}, {"member": "cell 8, site 137", "note": "Its charges' forms lie 2.7 Å apart.", "r²SCAN": -0.91, "HSE06": -1.05, "DD-PBE0": -1.47, "HISS": -1.42}], "agreement": {"margin": 0.05, "all methods": {"on_each_member's_sign": {"agree": 16, "disagree": 0}, "on_each_pair's_order": {"agree": 85, "disagree": 3, "too_close_to_tell": 32}}, "HSE06 against r²SCAN": {"on_each_member's_sign": {"agree": 16, "disagree": 0}, "on_each_pair's_order": {"agree": 96, "disagree": 0, "too_close_to_tell": 24}, "mean_difference": -0.157, "mean_absolute_difference_as_percent_of_the_mean_size": 16.4, "mean_absolute_difference_in_changes_between_members_as_percent_of_their_mean_size": 19.8}, "DD-PBE0 against r²SCAN": {"on_each_member's_sign": {"agree": 16, "disagree": 0}, "on_each_pair's_order": {"agree": 94, "disagree": 0, "too_close_to_tell": 26}, "mean_difference": -0.589, "mean_absolute_difference_as_percent_of_the_mean_size": 61.4, "mean_absolute_difference_in_changes_between_members_as_percent_of_their_mean_size": 26.0}, "HISS against r²SCAN": {"on_each_member's_sign": {"agree": 16, "disagree": 0}, "on_each_pair's_order": {"agree": 85, "disagree": 3, "too_close_to_tell": 32}, "mean_difference": -0.578, "mean_absolute_difference_as_percent_of_the_mean_size": 60.2, "mean_absolute_difference_in_changes_between_members_as_percent_of_their_mean_size": 55.3}, "HSE06, relaxed against r²SCAN": {"on_each_member's_sign": {"agree": 14, "disagree": 0}, "on_each_pair's_order": {"agree": 68, "disagree": 0, "too_close_to_tell": 23}, "mean_difference": -0.194, "mean_absolute_difference_as_percent_of_the_mean_size": 20.0, "mean_absolute_difference_in_changes_between_members_as_percent_of_their_mean_size": 20.0}}}, {"quantity": "the level (0/−1) from the conduction edge, in eV", "methods_and_checks": ["Plane-wave PAW DFT in our DFT code, in periodic amorphous cells of about 72 metal atoms that a learned potential quenched and r²SCAN relaxed. r²SCAN found the structures, and the hybrids are single points there. DD-PBE0 has 1/ε∞ of exact exchange, and HISS is a double range-separated hybrid. Each site is an O that was chosen at random, apart from its cell's others. \"HSE06, relaxed\" is no single point, but has each structure converged again in HSE06. At each charge DFT relaxed starting structures about the site. Where a first round of those gave a form of the wanted sort, with an even number of electrons, a learned potential proposed more. The lowest form of that sort was taken, which needn't be the lowest in the cell. Where hops were searched, it then settled, step by step, into any lower minimum that it reaches with its charge kept, either over less than 0.2 eV or, if that minimum is no hop away, by a way no higher than its lowest hop. The film wasn't annealed about it. At −2 the added O is an oxide ion like the rest, and is taken to be the one that is left over when all O are matched to the perfect film's sites by the least movement. At 0 two O are bonded, as a peroxide. The first starts lay within about 3.5 Å of the chosen O, and were followed wherever they relaxed to. The charge −1, which has one hole within 4.2 Å of the added O, was searched from their forms. A single hole counts as trapped if two atoms have at least 0.45 of its spin in r²SCAN, by Hirshfeld's moments. r²SCAN tends to spread a hole, and to distort the film too little about it. It may find none where a hybrid would, and the hybrids' single points may bind one too weakly. That, or a missed form, would make the correlation energy U too low. So a hole was also relaxed in HSE06 directly, with the metals pushed back from one O near the defect, and the spin set there. It began from r²SCAN's lowest minimum, or from the form with no hole, and r²SCAN's starts may include its result. In \"HSE06, relaxed\", levels and comparisons between sites take the lower of the two forms, unless that hole went over 4.2 Å away. Where it's over 0.1 eV the lower, those comparisons leave out the other methods' values that involve this charge, as a film's means always do. They leave out those values in every method where HSE06's hole didn't stay at the defect, and r²SCAN's lies over 0.2 eV above one that spread or went elsewhere. A formation energy has the Fermi level at the same method's conduction edge, counts O from ½O₂ at rest, and has Kumagai and Oba's correction for a charge's images. A level (q/q′) is the Fermi level at which those charges' lowest forms tie. Unless they say otherwise, levels are counted from the same method's conduction edge in the perfect cell, with its atoms at rest, so a positive one is in the band. The valence edge is that cell's highest filled level, and a level under it means that the holes would rather be in the band. Two charges' forms may lie at different places, and what is calculated from both then includes the energy of that move. A site that has no such form, as one that traps nothing, has no value. At 30 sites of ten such defects in three compositions, r²SCAN's search was repeated with up to twice the starts and other random shakes. Of their 55 forms, 51 kept their energy within 0.05 eV. The other four differed by 0.3 to 0.5 eV (20 to 35% of r²SCAN's mean gap), two each way, so a search can miss a lower form. In cells four times as large, relaxed again in r²SCAN at the lower cutoff and with no new search, 55 formation energies moved by 0.13 eV, and 39 levels by 0.12 (root mean squares; both about 9% of that gap). Those of charged added O, of two holes and of two trapped electrons moved by up to 0.5. At the same structures, 16 r²SCAN levels differed in VASP by 0.04 eV, and 47 formation energies by 0.08 (root mean squares; 3 and 6% of that gap). From each method's conduction edge, 27 two-electron levels of added O, and of N, F or Cl in an O's place, lay on average 0.60 eV higher in r²SCAN than in the RPA with G₀W₀'s edge, and 0.42 higher in HSE06 (20 and 14% of G₀W₀'s gap). DD-PBE0's and HISS's differed from the RPA's by 2 and 4% of it (root mean squares). No energy or level of this defect in an amorphous film was compared with a measurement, so those and their trends with composition are unchecked. We found no sound measured energy of a peroxide of In, Ga or Zn. In crystals, the enthalpies of making Li₂O₂, SrO₂ and BaO₂ from their metals' oxides and O₂ were compared with measured ones, at 298 K and with r²SCAN's harmonic modes. HSE06's were too high by 0.29 eV for each added O (a root mean square; 49% of their size), which misses our bar of 0.2 eV, DD-PBE0's by 49%, HISS's by 41% and r²SCAN's by 27%. HSE06's changes between metals were off by 17% of the measured changes, within our bar of 50%. HSE06's gap of amorphous InGaZnO₄ is 21% under measured ones, and DD-PBE0's and HISS's are 8 to 9% over."], "members": [{"member": "cell 1, site 162", "r²SCAN": -0.5, "HSE06": -0.46, "DD-PBE0": -0.88, "HISS": -0.75, "HSE06, relaxed": -0.48}, {"member": "cell 1, site 82", "r²SCAN": -0.79, "HSE06": -0.72, "DD-PBE0": -1.14, "HISS": -1.06, "HSE06, relaxed": -0.76}, {"member": "cell 2, site 158", "r²SCAN": -0.26, "HSE06": -0.31, "DD-PBE0": -0.76, "HISS": -0.77, "HSE06, relaxed": -0.35}, {"member": "cell 2, site 93", "note": "Its charges' forms lie 8.0 Å apart.", "r²SCAN": -0.35, "HSE06": -0.3, "DD-PBE0": -0.73, "HISS": -0.72, "HSE06, relaxed": -0.33}, {"member": "cell 3, site 127", "note": "Its charges' forms lie 6.1 Å apart.", "r²SCAN": -0.97, "HSE06": -0.94, "DD-PBE0": -1.35, "HISS": -1.24, "HSE06, relaxed": -0.96}, {"member": "cell 3, site 137", "note": "Its charges' forms lie 5.6 Å apart.", "r²SCAN": -1.03, "HSE06": -1.11, "DD-PBE0": -1.56, "HISS": -1.65, "HSE06, relaxed": -1.12}, {"member": "cell 4, site 146", "note": "Its charges' forms lie 6.1 Å apart. A form of it settled lower while its hops were searched.", "r²SCAN": -0.65, "HSE06": -0.74, "DD-PBE0": -1.22, "HISS": -1.36, "HSE06, relaxed": -0.77}, {"member": "cell 4, site 168", "note": "A form of it settled lower while its hops were searched.", "r²SCAN": -0.78, "HSE06": -0.88, "DD-PBE0": -1.37, "HISS": -1.52, "HSE06, relaxed": -0.92}, {"member": "cell 5, site 104", "note": "Its charges' forms lie 5.8 Å apart.", "HSE06, relaxed": -0.32}, {"member": "cell 5, site 122", "note": "Its defect led to a lower form of the cell. Its charges' forms lie 3.9 Å apart. A form of it settled lower while its hops were searched.", "r²SCAN": -1.17, "HSE06": -0.92, "DD-PBE0": -1.3, "HISS": -1.21, "HSE06, relaxed": -1.07}, {"member": "cell 6, site 103", "r²SCAN": -0.65, "HSE06": -0.56, "DD-PBE0": -0.96, "HISS": -0.79, "HSE06, relaxed": -0.59}, {"member": "cell 6, site 72", "note": "Its charges' forms lie 5.1 Å apart. A form of it settled lower while its hops were searched.", "HSE06, relaxed": -0.63}, {"member": "cell 7, site 124", "note": "Its charges' forms lie 7.9 Å apart.", "r²SCAN": -1.28, "HSE06": -1.26, "DD-PBE0": -1.69, "HISS": -1.65, "HSE06, relaxed": -1.35}, {"member": "cell 8, site 117", "note": "Its charges' forms lie 8.0 Å apart.", "r²SCAN": -0.95, "HSE06": -0.99, "DD-PBE0": -1.42, "HISS": -1.39, "HSE06, relaxed": -1.04}, {"member": "cell 8, site 137", "r²SCAN": -0.51, "HSE06": -0.48, "DD-PBE0": -0.9, "HISS": -0.82}], "agreement": {"margin": 0.05, "all methods": {"on_each_member's_sign": {"agree": 13, "disagree": 0}, "on_each_pair's_order": {"agree": 56, "disagree": 8, "too_close_to_tell": 14}}, "r²SCAN against HSE06, relaxed": {"on_each_member's_sign": {"agree": 12, "disagree": 0}, "on_each_pair's_order": {"agree": 58, "disagree": 0, "too_close_to_tell": 8}, "mean_difference": 0.03, "mean_absolute_difference_as_percent_of_the_mean_size": 8.6, "mean_absolute_difference_in_changes_between_members_as_percent_of_their_mean_size": 24.0}, "HSE06 against HSE06, relaxed": {"on_each_member's_sign": {"agree": 12, "disagree": 0}, "on_each_pair's_order": {"agree": 58, "disagree": 0, "too_close_to_tell": 8}, "mean_difference": 0.0458, "mean_absolute_difference_as_percent_of_the_mean_size": 5.6, "mean_absolute_difference_in_changes_between_members_as_percent_of_their_mean_size": 9.8}, "DD-PBE0 against HSE06, relaxed": {"on_each_member's_sign": {"agree": 12, "disagree": 0}, "on_each_pair's_order": {"agree": 58, "disagree": 1, "too_close_to_tell": 7}, "mean_difference": -0.387, "mean_absolute_difference_as_percent_of_the_mean_size": 47.6, "mean_absolute_difference_in_changes_between_members_as_percent_of_their_mean_size": 16.3}, "HISS against HSE06, relaxed": {"on_each_member's_sign": {"agree": 12, "disagree": 0}, "on_each_pair's_order": {"agree": 50, "disagree": 4, "too_close_to_tell": 12}, "mean_difference": -0.364, "mean_absolute_difference_as_percent_of_the_mean_size": 44.9, "mean_absolute_difference_in_changes_between_members_as_percent_of_their_mean_size": 45.1}}}, {"quantity": "the level (−1/−2) from the conduction edge, in eV", "methods_and_checks": ["Plane-wave PAW DFT in our DFT code, in periodic amorphous cells of about 72 metal atoms that a learned potential quenched and r²SCAN relaxed. r²SCAN found the structures, and the hybrids are single points there. DD-PBE0 has 1/ε∞ of exact exchange, and HISS is a double range-separated hybrid. Each site is an O that was chosen at random, apart from its cell's others. \"HSE06, relaxed\" is no single point, but has each structure converged again in HSE06. At each charge DFT relaxed starting structures about the site. Where a first round of those gave a form of the wanted sort, with an even number of electrons, a learned potential proposed more. The lowest form of that sort was taken, which needn't be the lowest in the cell. Where hops were searched, it then settled, step by step, into any lower minimum that it reaches with its charge kept, either over less than 0.2 eV or, if that minimum is no hop away, by a way no higher than its lowest hop. The film wasn't annealed about it. At −2 the added O is an oxide ion like the rest, and is taken to be the one that is left over when all O are matched to the perfect film's sites by the least movement. At 0 two O are bonded, as a peroxide. The first starts lay within about 3.5 Å of the chosen O, and were followed wherever they relaxed to. The charge −1, which has one hole within 4.2 Å of the added O, was searched from their forms. A single hole counts as trapped if two atoms have at least 0.45 of its spin in r²SCAN, by Hirshfeld's moments. r²SCAN tends to spread a hole, and to distort the film too little about it. It may find none where a hybrid would, and the hybrids' single points may bind one too weakly. That, or a missed form, would make the correlation energy U too low. So a hole was also relaxed in HSE06 directly, with the metals pushed back from one O near the defect, and the spin set there. It began from r²SCAN's lowest minimum, or from the form with no hole, and r²SCAN's starts may include its result. In \"HSE06, relaxed\", levels and comparisons between sites take the lower of the two forms, unless that hole went over 4.2 Å away. Where it's over 0.1 eV the lower, those comparisons leave out the other methods' values that involve this charge, as a film's means always do. They leave out those values in every method where HSE06's hole didn't stay at the defect, and r²SCAN's lies over 0.2 eV above one that spread or went elsewhere. A formation energy has the Fermi level at the same method's conduction edge, counts O from ½O₂ at rest, and has Kumagai and Oba's correction for a charge's images. A level (q/q′) is the Fermi level at which those charges' lowest forms tie. Unless they say otherwise, levels are counted from the same method's conduction edge in the perfect cell, with its atoms at rest, so a positive one is in the band. The valence edge is that cell's highest filled level, and a level under it means that the holes would rather be in the band. Two charges' forms may lie at different places, and what is calculated from both then includes the energy of that move. A site that has no such form, as one that traps nothing, has no value. At 30 sites of ten such defects in three compositions, r²SCAN's search was repeated with up to twice the starts and other random shakes. Of their 55 forms, 51 kept their energy within 0.05 eV. The other four differed by 0.3 to 0.5 eV (20 to 35% of r²SCAN's mean gap), two each way, so a search can miss a lower form. In cells four times as large, relaxed again in r²SCAN at the lower cutoff and with no new search, 55 formation energies moved by 0.13 eV, and 39 levels by 0.12 (root mean squares; both about 9% of that gap). Those of charged added O, of two holes and of two trapped electrons moved by up to 0.5. At the same structures, 16 r²SCAN levels differed in VASP by 0.04 eV, and 47 formation energies by 0.08 (root mean squares; 3 and 6% of that gap). From each method's conduction edge, 27 two-electron levels of added O, and of N, F or Cl in an O's place, lay on average 0.60 eV higher in r²SCAN than in the RPA with G₀W₀'s edge, and 0.42 higher in HSE06 (20 and 14% of G₀W₀'s gap). DD-PBE0's and HISS's differed from the RPA's by 2 and 4% of it (root mean squares). No energy or level of this defect in an amorphous film was compared with a measurement, so those and their trends with composition are unchecked. We found no sound measured energy of a peroxide of In, Ga or Zn. In crystals, the enthalpies of making Li₂O₂, SrO₂ and BaO₂ from their metals' oxides and O₂ were compared with measured ones, at 298 K and with r²SCAN's harmonic modes. HSE06's were too high by 0.29 eV for each added O (a root mean square; 49% of their size), which misses our bar of 0.2 eV, DD-PBE0's by 49%, HISS's by 41% and r²SCAN's by 27%. HSE06's changes between metals were off by 17% of the measured changes, within our bar of 50%. HSE06's gap of amorphous InGaZnO₄ is 21% under measured ones, and DD-PBE0's and HISS's are 8 to 9% over."], "members": [{"member": "cell 1, site 162", "note": "Its charges' forms lie 3.7 Å apart.", "r²SCAN": -0.98, "HSE06": -1.26, "DD-PBE0": -1.68, "HISS": -1.64, "HSE06, relaxed": -1.29}, {"member": "cell 1, site 82", "r²SCAN": -1.08, "HSE06": -1.38, "DD-PBE0": -1.8, "HISS": -1.74, "HSE06, relaxed": -1.4}, {"member": "cell 2, site 158", "r²SCAN": -0.7, "HSE06": -1.02, "DD-PBE0": -1.45, "HISS": -1.42, "HSE06, relaxed": -1.05}, {"member": "cell 2, site 93", "r²SCAN": -1.02, "HSE06": -1.41, "DD-PBE0": -1.85, "HISS": -1.89, "HSE06, relaxed": -1.43}, {"member": "cell 3, site 127", "r²SCAN": -1.16, "HSE06": -1.46, "DD-PBE0": -1.89, "HISS": -1.92, "HSE06, relaxed": -1.52}, {"member": "cell 3, site 137", "r²SCAN": -0.92, "HSE06": -1.3, "DD-PBE0": -1.74, "HISS": -1.8, "HSE06, relaxed": -1.35}, {"member": "cell 4, site 146", "r²SCAN": -1.38, "HSE06": -1.7, "DD-PBE0": -2.15, "HISS": -2.21, "HSE06, relaxed": -1.75}, {"member": "cell 4, site 168", "r²SCAN": -1.24, "HSE06": -1.51, "DD-PBE0": -1.9, "HISS": -1.77, "HSE06, relaxed": -1.55}, {"member": "cell 5, site 104", "note": "A form of it settled lower while its hops were searched.", "HSE06, relaxed": -2.28}, {"member": "cell 5, site 122", "note": "Its defect led to a lower form of the cell.", "r²SCAN": -1.29, "HSE06": -1.84, "DD-PBE0": -2.31, "HISS": -2.38, "HSE06, relaxed": -1.73}, {"member": "cell 6, site 103", "r²SCAN": -1.37, "HSE06": -1.78, "DD-PBE0": -2.26, "HISS": -2.41, "HSE06, relaxed": -1.81}, {"member": "cell 6, site 72", "note": "A form of it settled lower while its hops were searched.", "HSE06, relaxed": -1.62}, {"member": "cell 7, site 124", "r²SCAN": -1.14, "HSE06": -1.5, "DD-PBE0": -1.95, "HISS": -2.02, "HSE06, relaxed": -1.53}, {"member": "cell 7, site 93", "HSE06, relaxed": -1.23}, {"member": "cell 8, site 117", "note": "A form of it settled lower while its hops were searched.", "r²SCAN": -1.45, "HSE06": -1.63, "DD-PBE0": -2.04, "HISS": -1.98, "HSE06, relaxed": -1.66}, {"member": "cell 8, site 137", "note": "Its charges' forms lie 3.6 Å apart.", "r²SCAN": -1.3, "HSE06": -1.62, "DD-PBE0": -2.05, "HISS": -2.01, "HSE06, relaxed": -1.64}], "agreement": {"margin": 0.05, "all methods": {"on_each_member's_sign": {"agree": 13, "disagree": 0}, "on_each_pair's_order": {"agree": 56, "disagree": 11, "too_close_to_tell": 11}}, "r²SCAN against HSE06, relaxed": {"on_each_member's_sign": {"agree": 13, "disagree": 0}, "on_each_pair's_order": {"agree": 63, "disagree": 4, "too_close_to_tell": 11}, "mean_difference": 0.36, "mean_absolute_difference_as_percent_of_the_mean_size": 23.7, "mean_absolute_difference_in_changes_between_members_as_percent_of_their_mean_size": 30.2}, "HSE06 against HSE06, relaxed": {"on_each_member's_sign": {"agree": 13, "disagree": 0}, "on_each_pair's_order": {"agree": 68, "disagree": 1, "too_close_to_tell": 9}, "mean_difference": 0.0231, "mean_absolute_difference_as_percent_of_the_mean_size": 2.6, "mean_absolute_difference_in_changes_between_members_as_percent_of_their_mean_size": 14.0}, "DD-PBE0 against HSE06, relaxed": {"on_each_member's_sign": {"agree": 13, "disagree": 0}, "on_each_pair's_order": {"agree": 68, "disagree": 0, "too_close_to_tell": 10}, "mean_difference": -0.412, "mean_absolute_difference_as_percent_of_the_mean_size": 27.2, "mean_absolute_difference_in_changes_between_members_as_percent_of_their_mean_size": 21.5}, "HISS against HSE06, relaxed": {"on_each_member's_sign": {"agree": 13, "disagree": 0}, "on_each_pair's_order": {"agree": 64, "disagree": 1, "too_close_to_tell": 13}, "mean_difference": -0.422, "mean_absolute_difference_as_percent_of_the_mean_size": 27.8, "mean_absolute_difference_in_changes_between_members_as_percent_of_their_mean_size": 53.8}}}, {"quantity": "the level (0/−2) over the valence edge, in eV", "methods_and_checks": ["Plane-wave PAW DFT in our DFT code, in periodic amorphous cells of about 72 metal atoms that a learned potential quenched and r²SCAN relaxed. r²SCAN found the structures, and the hybrids are single points there. DD-PBE0 has 1/ε∞ of exact exchange, and HISS is a double range-separated hybrid. Each site is an O that was chosen at random, apart from its cell's others. \"HSE06, relaxed\" is no single point, but has each structure converged again in HSE06. At each charge DFT relaxed starting structures about the site. Where a first round of those gave a form of the wanted sort, with an even number of electrons, a learned potential proposed more. The lowest form of that sort was taken, which needn't be the lowest in the cell. Where hops were searched, it then settled, step by step, into any lower minimum that it reaches with its charge kept, either over less than 0.2 eV or, if that minimum is no hop away, by a way no higher than its lowest hop. The film wasn't annealed about it. At −2 the added O is an oxide ion like the rest, and is taken to be the one that is left over when all O are matched to the perfect film's sites by the least movement. At 0 two O are bonded, as a peroxide. The first starts lay within about 3.5 Å of the chosen O, and were followed wherever they relaxed to. The charge −1, which has one hole within 4.2 Å of the added O, was searched from their forms. A single hole counts as trapped if two atoms have at least 0.45 of its spin in r²SCAN, by Hirshfeld's moments. r²SCAN tends to spread a hole, and to distort the film too little about it. It may find none where a hybrid would, and the hybrids' single points may bind one too weakly. That, or a missed form, would make the correlation energy U too low. So a hole was also relaxed in HSE06 directly, with the metals pushed back from one O near the defect, and the spin set there. It began from r²SCAN's lowest minimum, or from the form with no hole, and r²SCAN's starts may include its result. In \"HSE06, relaxed\", levels and comparisons between sites take the lower of the two forms, unless that hole went over 4.2 Å away. Where it's over 0.1 eV the lower, those comparisons leave out the other methods' values that involve this charge, as a film's means always do. They leave out those values in every method where HSE06's hole didn't stay at the defect, and r²SCAN's lies over 0.2 eV above one that spread or went elsewhere. A formation energy has the Fermi level at the same method's conduction edge, counts O from ½O₂ at rest, and has Kumagai and Oba's correction for a charge's images. A level (q/q′) is the Fermi level at which those charges' lowest forms tie. Unless they say otherwise, levels are counted from the same method's conduction edge in the perfect cell, with its atoms at rest, so a positive one is in the band. The valence edge is that cell's highest filled level, and a level under it means that the holes would rather be in the band. Two charges' forms may lie at different places, and what is calculated from both then includes the energy of that move. A site that has no such form, as one that traps nothing, has no value. At 30 sites of ten such defects in three compositions, r²SCAN's search was repeated with up to twice the starts and other random shakes. Of their 55 forms, 51 kept their energy within 0.05 eV. The other four differed by 0.3 to 0.5 eV (20 to 35% of r²SCAN's mean gap), two each way, so a search can miss a lower form. In cells four times as large, relaxed again in r²SCAN at the lower cutoff and with no new search, 55 formation energies moved by 0.13 eV, and 39 levels by 0.12 (root mean squares; both about 9% of that gap). Those of charged added O, of two holes and of two trapped electrons moved by up to 0.5. At the same structures, 16 r²SCAN levels differed in VASP by 0.04 eV, and 47 formation energies by 0.08 (root mean squares; 3 and 6% of that gap). From each method's conduction edge, 27 two-electron levels of added O, and of N, F or Cl in an O's place, lay on average 0.60 eV higher in r²SCAN than in the RPA with G₀W₀'s edge, and 0.42 higher in HSE06 (20 and 14% of G₀W₀'s gap). DD-PBE0's and HISS's differed from the RPA's by 2 and 4% of it (root mean squares). No energy or level of this defect in an amorphous film was compared with a measurement, so those and their trends with composition are unchecked. We found no sound measured energy of a peroxide of In, Ga or Zn. In crystals, the enthalpies of making Li₂O₂, SrO₂ and BaO₂ from their metals' oxides and O₂ were compared with measured ones, at 298 K and with r²SCAN's harmonic modes. HSE06's were too high by 0.29 eV for each added O (a root mean square; 49% of their size), which misses our bar of 0.2 eV, DD-PBE0's by 49%, HISS's by 41% and r²SCAN's by 27%. HSE06's changes between metals were off by 17% of the measured changes, within our bar of 50%. HSE06's gap of amorphous InGaZnO₄ is 21% under measured ones, and DD-PBE0's and HISS's are 8 to 9% over."], "members": [{"member": "cell 1, site 162", "note": "Its charges' forms lie 3.7 Å apart.", "r²SCAN": 0.61, "HSE06": 1.66, "DD-PBE0": 2.26, "HISS": 2.25, "HSE06, relaxed": 1.68}, {"member": "cell 1, site 82", "r²SCAN": 0.42, "HSE06": 1.47, "DD-PBE0": 2.07, "HISS": 2.04, "HSE06, relaxed": 1.49}, {"member": "cell 2, site 158", "note": "Its charges' forms lie 2.1 Å apart.", "r²SCAN": 1.11, "HSE06": 2.0, "DD-PBE0": 2.58, "HISS": 2.54, "HSE06, relaxed": 1.98}, {"member": "cell 2, site 93", "note": "Its charges' forms lie 7.9 Å apart.", "r²SCAN": 0.9, "HSE06": 1.82, "DD-PBE0": 2.39, "HISS": 2.34, "HSE06, relaxed": 1.8}, {"member": "cell 3, site 127", "note": "Its charges' forms lie 6.1 Å apart.", "r²SCAN": 0.53, "HSE06": 1.53, "DD-PBE0": 2.12, "HISS": 2.08, "HSE06, relaxed": 1.6}, {"member": "cell 3, site 137", "note": "Its charges' forms lie 5.0 Å apart.", "r²SCAN": 0.62, "HSE06": 1.53, "DD-PBE0": 2.09, "HISS": 1.93, "HSE06, relaxed": 1.61}, {"member": "cell 4, site 146", "note": "Its charges' forms lie 6.7 Å apart. A form of it settled lower while its hops were searched.", "r²SCAN": 0.69, "HSE06": 1.61, "DD-PBE0": 2.16, "HISS": 1.99, "HSE06, relaxed": 1.64}, {"member": "cell 4, site 168", "note": "A form of it settled lower while its hops were searched.", "r²SCAN": 0.69, "HSE06": 1.64, "DD-PBE0": 2.21, "HISS": 2.14, "HSE06, relaxed": 1.66}, {"member": "cell 5, site 104", "note": "Its charges' forms lie 5.9 Å apart. A form of it settled lower while its hops were searched.", "r²SCAN": 0.48, "HSE06": 1.39, "DD-PBE0": 1.96, "HISS": 1.83, "HSE06, relaxed": 1.44}, {"member": "cell 5, site 122", "note": "Its defect led to a lower form of the cell. Its charges' forms lie 3.9 Å apart. A form of it settled lower while its hops were searched.", "r²SCAN": 0.26, "HSE06": 1.22, "DD-PBE0": 1.8, "HISS": 1.77, "HSE06, relaxed": 1.24}, {"member": "cell 6, site 103", "note": "Its charges' forms lie 2.4 Å apart.", "r²SCAN": 0.61, "HSE06": 1.56, "DD-PBE0": 2.14, "HISS": 2.1, "HSE06, relaxed": 1.59}, {"member": "cell 6, site 72", "note": "Its charges' forms lie 5.0 Å apart. A form of it settled lower while its hops were searched.", "r²SCAN": 0.64, "HSE06": 1.65, "DD-PBE0": 2.26, "HISS": 2.31, "HSE06, relaxed": 1.67}, {"member": "cell 7, site 124", "note": "Its charges' forms lie 8.0 Å apart.", "r²SCAN": 0.41, "HSE06": 1.31, "DD-PBE0": 1.88, "HISS": 1.82, "HSE06, relaxed": 1.31}, {"member": "cell 7, site 93", "note": "Its charges' forms lie 3.8 Å apart.", "r²SCAN": 0.79, "HSE06": 1.73, "DD-PBE0": 2.31, "HISS": 2.3}, {"member": "cell 8, site 117", "note": "Its charges' forms lie 8.1 Å apart. A form of it settled lower while its hops were searched.", "r²SCAN": 0.2, "HSE06": 1.19, "DD-PBE0": 1.79, "HISS": 1.79, "HSE06, relaxed": 1.24}, {"member": "cell 8, site 137", "note": "Its charges' forms lie 2.7 Å apart.", "r²SCAN": 0.49, "HSE06": 1.45, "DD-PBE0": 2.04, "HISS": 2.05}], "agreement": {"margin": 0.05, "all methods": {"on_each_member's_sign": {"agree": 16, "disagree": 0}, "on_each_pair's_order": {"agree": 81, "disagree": 9, "too_close_to_tell": 30}}, "HSE06 against r²SCAN": {"on_each_member's_sign": {"agree": 16, "disagree": 0}, "on_each_pair's_order": {"agree": 99, "disagree": 1, "too_close_to_tell": 20}, "mean_difference": 0.957, "mean_absolute_difference_as_percent_of_the_mean_size": 162.0, "mean_absolute_difference_in_changes_between_members_as_percent_of_their_mean_size": 22.6}, "DD-PBE0 against r²SCAN": {"on_each_member's_sign": {"agree": 16, "disagree": 0}, "on_each_pair's_order": {"agree": 93, "disagree": 2, "too_close_to_tell": 25}, "mean_difference": 1.54, "mean_absolute_difference_as_percent_of_the_mean_size": 260.4, "mean_absolute_difference_in_changes_between_members_as_percent_of_their_mean_size": 28.7}, "HISS against r²SCAN": {"on_each_member's_sign": {"agree": 16, "disagree": 0}, "on_each_pair's_order": {"agree": 83, "disagree": 9, "too_close_to_tell": 28}, "mean_difference": 1.49, "mean_absolute_difference_as_percent_of_the_mean_size": 252.2, "mean_absolute_difference_in_changes_between_members_as_percent_of_their_mean_size": 51.8}, "HSE06, relaxed against r²SCAN": {"on_each_member's_sign": {"agree": 14, "disagree": 0}, "on_each_pair's_order": {"agree": 70, "disagree": 0, "too_close_to_tell": 21}, "mean_difference": 0.984, "mean_absolute_difference_as_percent_of_the_mean_size": 168.7, "mean_absolute_difference_in_changes_between_members_as_percent_of_their_mean_size": 28.9}}}, {"quantity": "the level (0/−1) over the valence edge, in eV", "methods_and_checks": ["Plane-wave PAW DFT in our DFT code, in periodic amorphous cells of about 72 metal atoms that a learned potential quenched and r²SCAN relaxed. r²SCAN found the structures, and the hybrids are single points there. DD-PBE0 has 1/ε∞ of exact exchange, and HISS is a double range-separated hybrid. Each site is an O that was chosen at random, apart from its cell's others. \"HSE06, relaxed\" is no single point, but has each structure converged again in HSE06. At each charge DFT relaxed starting structures about the site. Where a first round of those gave a form of the wanted sort, with an even number of electrons, a learned potential proposed more. The lowest form of that sort was taken, which needn't be the lowest in the cell. Where hops were searched, it then settled, step by step, into any lower minimum that it reaches with its charge kept, either over less than 0.2 eV or, if that minimum is no hop away, by a way no higher than its lowest hop. The film wasn't annealed about it. At −2 the added O is an oxide ion like the rest, and is taken to be the one that is left over when all O are matched to the perfect film's sites by the least movement. At 0 two O are bonded, as a peroxide. The first starts lay within about 3.5 Å of the chosen O, and were followed wherever they relaxed to. The charge −1, which has one hole within 4.2 Å of the added O, was searched from their forms. A single hole counts as trapped if two atoms have at least 0.45 of its spin in r²SCAN, by Hirshfeld's moments. r²SCAN tends to spread a hole, and to distort the film too little about it. It may find none where a hybrid would, and the hybrids' single points may bind one too weakly. That, or a missed form, would make the correlation energy U too low. So a hole was also relaxed in HSE06 directly, with the metals pushed back from one O near the defect, and the spin set there. It began from r²SCAN's lowest minimum, or from the form with no hole, and r²SCAN's starts may include its result. In \"HSE06, relaxed\", levels and comparisons between sites take the lower of the two forms, unless that hole went over 4.2 Å away. Where it's over 0.1 eV the lower, those comparisons leave out the other methods' values that involve this charge, as a film's means always do. They leave out those values in every method where HSE06's hole didn't stay at the defect, and r²SCAN's lies over 0.2 eV above one that spread or went elsewhere. A formation energy has the Fermi level at the same method's conduction edge, counts O from ½O₂ at rest, and has Kumagai and Oba's correction for a charge's images. A level (q/q′) is the Fermi level at which those charges' lowest forms tie. Unless they say otherwise, levels are counted from the same method's conduction edge in the perfect cell, with its atoms at rest, so a positive one is in the band. The valence edge is that cell's highest filled level, and a level under it means that the holes would rather be in the band. Two charges' forms may lie at different places, and what is calculated from both then includes the energy of that move. A site that has no such form, as one that traps nothing, has no value. At 30 sites of ten such defects in three compositions, r²SCAN's search was repeated with up to twice the starts and other random shakes. Of their 55 forms, 51 kept their energy within 0.05 eV. The other four differed by 0.3 to 0.5 eV (20 to 35% of r²SCAN's mean gap), two each way, so a search can miss a lower form. In cells four times as large, relaxed again in r²SCAN at the lower cutoff and with no new search, 55 formation energies moved by 0.13 eV, and 39 levels by 0.12 (root mean squares; both about 9% of that gap). Those of charged added O, of two holes and of two trapped electrons moved by up to 0.5. At the same structures, 16 r²SCAN levels differed in VASP by 0.04 eV, and 47 formation energies by 0.08 (root mean squares; 3 and 6% of that gap). From each method's conduction edge, 27 two-electron levels of added O, and of N, F or Cl in an O's place, lay on average 0.60 eV higher in r²SCAN than in the RPA with G₀W₀'s edge, and 0.42 higher in HSE06 (20 and 14% of G₀W₀'s gap). DD-PBE0's and HISS's differed from the RPA's by 2 and 4% of it (root mean squares). No energy or level of this defect in an amorphous film was compared with a measurement, so those and their trends with composition are unchecked. We found no sound measured energy of a peroxide of In, Ga or Zn. In crystals, the enthalpies of making Li₂O₂, SrO₂ and BaO₂ from their metals' oxides and O₂ were compared with measured ones, at 298 K and with r²SCAN's harmonic modes. HSE06's were too high by 0.29 eV for each added O (a root mean square; 49% of their size), which misses our bar of 0.2 eV, DD-PBE0's by 49%, HISS's by 41% and r²SCAN's by 27%. HSE06's changes between metals were off by 17% of the measured changes, within our bar of 50%. HSE06's gap of amorphous InGaZnO₄ is 21% under measured ones, and DD-PBE0's and HISS's are 8 to 9% over."], "members": [{"member": "cell 1, site 162", "r²SCAN": 0.85, "HSE06": 2.06, "DD-PBE0": 2.67, "HISS": 2.7, "HSE06, relaxed": 2.09}, {"member": "cell 1, site 82", "r²SCAN": 0.57, "HSE06": 1.8, "DD-PBE0": 2.41, "HISS": 2.38, "HSE06, relaxed": 1.81}, {"member": "cell 2, site 158", "r²SCAN": 1.33, "HSE06": 2.35, "DD-PBE0": 2.92, "HISS": 2.87, "HSE06, relaxed": 2.33}, {"member": "cell 2, site 93", "note": "Its charges' forms lie 8.0 Å apart.", "r²SCAN": 1.24, "HSE06": 2.37, "DD-PBE0": 2.95, "HISS": 2.92, "HSE06, relaxed": 2.35}, {"member": "cell 3, site 127", "note": "Its charges' forms lie 6.1 Å apart.", "r²SCAN": 0.63, "HSE06": 1.79, "DD-PBE0": 2.4, "HISS": 2.42, "HSE06, relaxed": 1.88}, {"member": "cell 3, site 137", "note": "Its charges' forms lie 5.6 Å apart.", "r²SCAN": 0.57, "HSE06": 1.63, "DD-PBE0": 2.19, "HISS": 2.01, "HSE06, relaxed": 1.73}, {"member": "cell 4, site 146", "note": "Its charges' forms lie 6.1 Å apart. A form of it settled lower while its hops were searched.", "r²SCAN": 1.05, "HSE06": 2.09, "DD-PBE0": 2.63, "HISS": 2.42, "HSE06, relaxed": 2.13}, {"member": "cell 4, site 168", "note": "A form of it settled lower while its hops were searched.", "r²SCAN": 0.92, "HSE06": 1.96, "DD-PBE0": 2.48, "HISS": 2.26, "HSE06, relaxed": 1.98}, {"member": "cell 5, site 104", "note": "Its charges' forms lie 5.8 Å apart.", "HSE06, relaxed": 2.42}, {"member": "cell 5, site 122", "note": "Its defect led to a lower form of the cell. Its charges' forms lie 3.9 Å apart. A form of it settled lower while its hops were searched.", "r²SCAN": 0.32, "HSE06": 1.67, "DD-PBE0": 2.31, "HISS": 2.36, "HSE06, relaxed": 1.57}, {"member": "cell 6, site 103", "r²SCAN": 0.97, "HSE06": 2.17, "DD-PBE0": 2.79, "HISS": 2.91, "HSE06, relaxed": 2.2}, {"member": "cell 6, site 72", "note": "Its charges' forms lie 5.1 Å apart. A form of it settled lower while its hops were searched.", "HSE06, relaxed": 2.16}, {"member": "cell 7, site 124", "note": "Its charges' forms lie 7.9 Å apart.", "r²SCAN": 0.34, "HSE06": 1.43, "DD-PBE0": 2.01, "HISS": 2.0, "HSE06, relaxed": 1.4}, {"member": "cell 8, site 117", "note": "Its charges' forms lie 8.0 Å apart.", "r²SCAN": 0.45, "HSE06": 1.51, "DD-PBE0": 2.09, "HISS": 2.09, "HSE06, relaxed": 1.54}, {"member": "cell 8, site 137", "r²SCAN": 0.88, "HSE06": 2.02, "DD-PBE0": 2.62, "HISS": 2.65}], "agreement": {"margin": 0.05, "all methods": {"on_each_member's_sign": {"agree": 13, "disagree": 0}, "on_each_pair's_order": {"agree": 55, "disagree": 10, "too_close_to_tell": 13}}, "r²SCAN against HSE06, relaxed": {"on_each_member's_sign": {"agree": 12, "disagree": 0}, "on_each_pair's_order": {"agree": 58, "disagree": 2, "too_close_to_tell": 6}, "mean_difference": -1.15, "mean_absolute_difference_as_percent_of_the_mean_size": 59.8, "mean_absolute_difference_in_changes_between_members_as_percent_of_their_mean_size": 28.1}, "HSE06 against HSE06, relaxed": {"on_each_member's_sign": {"agree": 12, "disagree": 0}, "on_each_pair's_order": {"agree": 61, "disagree": 0, "too_close_to_tell": 5}, "mean_difference": -0.015, "mean_absolute_difference_as_percent_of_the_mean_size": 2.3, "mean_absolute_difference_in_changes_between_members_as_percent_of_their_mean_size": 16.1}, "DD-PBE0 against HSE06, relaxed": {"on_each_member's_sign": {"agree": 12, "disagree": 0}, "on_each_pair's_order": {"agree": 61, "disagree": 1, "too_close_to_tell": 4}, "mean_difference": 0.57, "mean_absolute_difference_as_percent_of_the_mean_size": 29.7, "mean_absolute_difference_in_changes_between_members_as_percent_of_their_mean_size": 21.3}, "HISS against HSE06, relaxed": {"on_each_member's_sign": {"agree": 12, "disagree": 0}, "on_each_pair's_order": {"agree": 51, "disagree": 5, "too_close_to_tell": 10}, "mean_difference": 0.527, "mean_absolute_difference_as_percent_of_the_mean_size": 27.5, "mean_absolute_difference_in_changes_between_members_as_percent_of_their_mean_size": 48.7}}}, {"quantity": "the level (−1/−2) over the valence edge, in eV", "methods_and_checks": ["Plane-wave PAW DFT in our DFT code, in periodic amorphous cells of about 72 metal atoms that a learned potential quenched and r²SCAN relaxed. r²SCAN found the structures, and the hybrids are single points there. DD-PBE0 has 1/ε∞ of exact exchange, and HISS is a double range-separated hybrid. Each site is an O that was chosen at random, apart from its cell's others. \"HSE06, relaxed\" is no single point, but has each structure converged again in HSE06. At each charge DFT relaxed starting structures about the site. Where a first round of those gave a form of the wanted sort, with an even number of electrons, a learned potential proposed more. The lowest form of that sort was taken, which needn't be the lowest in the cell. Where hops were searched, it then settled, step by step, into any lower minimum that it reaches with its charge kept, either over less than 0.2 eV or, if that minimum is no hop away, by a way no higher than its lowest hop. The film wasn't annealed about it. At −2 the added O is an oxide ion like the rest, and is taken to be the one that is left over when all O are matched to the perfect film's sites by the least movement. At 0 two O are bonded, as a peroxide. The first starts lay within about 3.5 Å of the chosen O, and were followed wherever they relaxed to. The charge −1, which has one hole within 4.2 Å of the added O, was searched from their forms. A single hole counts as trapped if two atoms have at least 0.45 of its spin in r²SCAN, by Hirshfeld's moments. r²SCAN tends to spread a hole, and to distort the film too little about it. It may find none where a hybrid would, and the hybrids' single points may bind one too weakly. That, or a missed form, would make the correlation energy U too low. So a hole was also relaxed in HSE06 directly, with the metals pushed back from one O near the defect, and the spin set there. It began from r²SCAN's lowest minimum, or from the form with no hole, and r²SCAN's starts may include its result. In \"HSE06, relaxed\", levels and comparisons between sites take the lower of the two forms, unless that hole went over 4.2 Å away. Where it's over 0.1 eV the lower, those comparisons leave out the other methods' values that involve this charge, as a film's means always do. They leave out those values in every method where HSE06's hole didn't stay at the defect, and r²SCAN's lies over 0.2 eV above one that spread or went elsewhere. A formation energy has the Fermi level at the same method's conduction edge, counts O from ½O₂ at rest, and has Kumagai and Oba's correction for a charge's images. A level (q/q′) is the Fermi level at which those charges' lowest forms tie. Unless they say otherwise, levels are counted from the same method's conduction edge in the perfect cell, with its atoms at rest, so a positive one is in the band. The valence edge is that cell's highest filled level, and a level under it means that the holes would rather be in the band. Two charges' forms may lie at different places, and what is calculated from both then includes the energy of that move. A site that has no such form, as one that traps nothing, has no value. At 30 sites of ten such defects in three compositions, r²SCAN's search was repeated with up to twice the starts and other random shakes. Of their 55 forms, 51 kept their energy within 0.05 eV. The other four differed by 0.3 to 0.5 eV (20 to 35% of r²SCAN's mean gap), two each way, so a search can miss a lower form. In cells four times as large, relaxed again in r²SCAN at the lower cutoff and with no new search, 55 formation energies moved by 0.13 eV, and 39 levels by 0.12 (root mean squares; both about 9% of that gap). Those of charged added O, of two holes and of two trapped electrons moved by up to 0.5. At the same structures, 16 r²SCAN levels differed in VASP by 0.04 eV, and 47 formation energies by 0.08 (root mean squares; 3 and 6% of that gap). From each method's conduction edge, 27 two-electron levels of added O, and of N, F or Cl in an O's place, lay on average 0.60 eV higher in r²SCAN than in the RPA with G₀W₀'s edge, and 0.42 higher in HSE06 (20 and 14% of G₀W₀'s gap). DD-PBE0's and HISS's differed from the RPA's by 2 and 4% of it (root mean squares). No energy or level of this defect in an amorphous film was compared with a measurement, so those and their trends with composition are unchecked. We found no sound measured energy of a peroxide of In, Ga or Zn. In crystals, the enthalpies of making Li₂O₂, SrO₂ and BaO₂ from their metals' oxides and O₂ were compared with measured ones, at 298 K and with r²SCAN's harmonic modes. HSE06's were too high by 0.29 eV for each added O (a root mean square; 49% of their size), which misses our bar of 0.2 eV, DD-PBE0's by 49%, HISS's by 41% and r²SCAN's by 27%. HSE06's changes between metals were off by 17% of the measured changes, within our bar of 50%. HSE06's gap of amorphous InGaZnO₄ is 21% under measured ones, and DD-PBE0's and HISS's are 8 to 9% over."], "members": [{"member": "cell 1, site 162", "note": "Its charges' forms lie 3.7 Å apart.", "r²SCAN": 0.37, "HSE06": 1.26, "DD-PBE0": 1.86, "HISS": 1.8, "HSE06, relaxed": 1.28}, {"member": "cell 1, site 82", "r²SCAN": 0.28, "HSE06": 1.14, "DD-PBE0": 1.74, "HISS": 1.71, "HSE06, relaxed": 1.17}, {"member": "cell 2, site 158", "r²SCAN": 0.89, "HSE06": 1.65, "DD-PBE0": 2.24, "HISS": 2.22, "HSE06, relaxed": 1.63}, {"member": "cell 2, site 93", "r²SCAN": 0.57, "HSE06": 1.26, "DD-PBE0": 1.84, "HISS": 1.75, "HSE06, relaxed": 1.25}, {"member": "cell 3, site 127", "r²SCAN": 0.44, "HSE06": 1.27, "DD-PBE0": 1.85, "HISS": 1.73, "HSE06, relaxed": 1.33}, {"member": "cell 3, site 137", "r²SCAN": 0.68, "HSE06": 1.44, "DD-PBE0": 2.0, "HISS": 1.86, "HSE06, relaxed": 1.5}, {"member": "cell 4, site 146", "r²SCAN": 0.33, "HSE06": 1.13, "DD-PBE0": 1.7, "HISS": 1.57, "HSE06, relaxed": 1.15}, {"member": "cell 4, site 168", "r²SCAN": 0.46, "HSE06": 1.32, "DD-PBE0": 1.94, "HISS": 2.02, "HSE06, relaxed": 1.35}, {"member": "cell 5, site 104", "note": "A form of it settled lower while its hops were searched.", "HSE06, relaxed": 0.46}, {"member": "cell 5, site 122", "note": "Its defect led to a lower form of the cell.", "r²SCAN": 0.2, "HSE06": 0.76, "DD-PBE0": 1.3, "HISS": 1.19, "HSE06, relaxed": 0.91}, {"member": "cell 6, site 103", "r²SCAN": 0.25, "HSE06": 0.95, "DD-PBE0": 1.49, "HISS": 1.29, "HSE06, relaxed": 0.98}, {"member": "cell 6, site 72", "note": "A form of it settled lower while its hops were searched.", "HSE06, relaxed": 1.17}, {"member": "cell 7, site 124", "r²SCAN": 0.48, "HSE06": 1.19, "DD-PBE0": 1.75, "HISS": 1.64, "HSE06, relaxed": 1.22}, {"member": "cell 7, site 93", "HSE06, relaxed": 1.51}, {"member": "cell 8, site 117", "note": "A form of it settled lower while its hops were searched.", "r²SCAN": -0.05, "HSE06": 0.87, "DD-PBE0": 1.48, "HISS": 1.49, "HSE06, relaxed": 0.93}, {"member": "cell 8, site 137", "note": "Its charges' forms lie 3.6 Å apart.", "r²SCAN": 0.1, "HSE06": 0.88, "DD-PBE0": 1.47, "HISS": 1.46, "HSE06, relaxed": 0.94}], "agreement": {"margin": 0.05, "all methods": {"on_each_member's_sign": {"agree": 12, "disagree": 0, "too_close_to_tell": 1}, "on_each_pair's_order": {"agree": 55, "disagree": 10, "too_close_to_tell": 13}}, "r²SCAN against HSE06, relaxed": {"on_each_member's_sign": {"agree": 12, "disagree": 0, "too_close_to_tell": 1}, "on_each_pair's_order": {"agree": 59, "disagree": 3, "too_close_to_tell": 16}, "mean_difference": -0.818, "mean_absolute_difference_as_percent_of_the_mean_size": 68.0, "mean_absolute_difference_in_changes_between_members_as_percent_of_their_mean_size": 41.3}, "HSE06 against HSE06, relaxed": {"on_each_member's_sign": {"agree": 13, "disagree": 0}, "on_each_pair's_order": {"agree": 66, "disagree": 0, "too_close_to_tell": 12}, "mean_difference": -0.04, "mean_absolute_difference_as_percent_of_the_mean_size": 3.7, "mean_absolute_difference_in_changes_between_members_as_percent_of_their_mean_size": 16.8}, "DD-PBE0 against HSE06, relaxed": {"on_each_member's_sign": {"agree": 13, "disagree": 0}, "on_each_pair's_order": {"agree": 65, "disagree": 0, "too_close_to_tell": 13}, "mean_difference": 0.54, "mean_absolute_difference_as_percent_of_the_mean_size": 44.9, "mean_absolute_difference_in_changes_between_members_as_percent_of_their_mean_size": 23.2}, "HISS against HSE06, relaxed": {"on_each_member's_sign": {"agree": 13, "disagree": 0}, "on_each_pair's_order": {"agree": 63, "disagree": 1, "too_close_to_tell": 14}, "mean_difference": 0.468, "mean_absolute_difference_as_percent_of_the_mean_size": 38.9, "mean_absolute_difference_in_changes_between_members_as_percent_of_their_mean_size": 51.6}}}, {"quantity": "the correlation energy U, which is the second electron's level less the first's, in eV", "methods_and_checks": ["Plane-wave PAW DFT in our DFT code, in periodic amorphous cells of about 72 metal atoms that a learned potential quenched and r²SCAN relaxed. r²SCAN found the structures, and the hybrids are single points there. DD-PBE0 has 1/ε∞ of exact exchange, and HISS is a double range-separated hybrid. Each site is an O that was chosen at random, apart from its cell's others. \"HSE06, relaxed\" is no single point, but has each structure converged again in HSE06. At each charge DFT relaxed starting structures about the site. Where a first round of those gave a form of the wanted sort, with an even number of electrons, a learned potential proposed more. The lowest form of that sort was taken, which needn't be the lowest in the cell. Where hops were searched, it then settled, step by step, into any lower minimum that it reaches with its charge kept, either over less than 0.2 eV or, if that minimum is no hop away, by a way no higher than its lowest hop. The film wasn't annealed about it. At −2 the added O is an oxide ion like the rest, and is taken to be the one that is left over when all O are matched to the perfect film's sites by the least movement. At 0 two O are bonded, as a peroxide. The first starts lay within about 3.5 Å of the chosen O, and were followed wherever they relaxed to. The charge −1, which has one hole within 4.2 Å of the added O, was searched from their forms. A single hole counts as trapped if two atoms have at least 0.45 of its spin in r²SCAN, by Hirshfeld's moments. r²SCAN tends to spread a hole, and to distort the film too little about it. It may find none where a hybrid would, and the hybrids' single points may bind one too weakly. That, or a missed form, would make the correlation energy U too low. So a hole was also relaxed in HSE06 directly, with the metals pushed back from one O near the defect, and the spin set there. It began from r²SCAN's lowest minimum, or from the form with no hole, and r²SCAN's starts may include its result. In \"HSE06, relaxed\", levels and comparisons between sites take the lower of the two forms, unless that hole went over 4.2 Å away. Where it's over 0.1 eV the lower, those comparisons leave out the other methods' values that involve this charge, as a film's means always do. They leave out those values in every method where HSE06's hole didn't stay at the defect, and r²SCAN's lies over 0.2 eV above one that spread or went elsewhere. A formation energy has the Fermi level at the same method's conduction edge, counts O from ½O₂ at rest, and has Kumagai and Oba's correction for a charge's images. A level (q/q′) is the Fermi level at which those charges' lowest forms tie. Unless they say otherwise, levels are counted from the same method's conduction edge in the perfect cell, with its atoms at rest, so a positive one is in the band. The valence edge is that cell's highest filled level, and a level under it means that the holes would rather be in the band. Two charges' forms may lie at different places, and what is calculated from both then includes the energy of that move. A site that has no such form, as one that traps nothing, has no value. At 30 sites of ten such defects in three compositions, r²SCAN's search was repeated with up to twice the starts and other random shakes. Of their 55 forms, 51 kept their energy within 0.05 eV. The other four differed by 0.3 to 0.5 eV (20 to 35% of r²SCAN's mean gap), two each way, so a search can miss a lower form. In cells four times as large, relaxed again in r²SCAN at the lower cutoff and with no new search, 55 formation energies moved by 0.13 eV, and 39 levels by 0.12 (root mean squares; both about 9% of that gap). Those of charged added O, of two holes and of two trapped electrons moved by up to 0.5. At the same structures, 16 r²SCAN levels differed in VASP by 0.04 eV, and 47 formation energies by 0.08 (root mean squares; 3 and 6% of that gap). From each method's conduction edge, 27 two-electron levels of added O, and of N, F or Cl in an O's place, lay on average 0.60 eV higher in r²SCAN than in the RPA with G₀W₀'s edge, and 0.42 higher in HSE06 (20 and 14% of G₀W₀'s gap). DD-PBE0's and HISS's differed from the RPA's by 2 and 4% of it (root mean squares). No energy or level of this defect in an amorphous film was compared with a measurement, so those and their trends with composition are unchecked. We found no sound measured energy of a peroxide of In, Ga or Zn. In crystals, the enthalpies of making Li₂O₂, SrO₂ and BaO₂ from their metals' oxides and O₂ were compared with measured ones, at 298 K and with r²SCAN's harmonic modes. HSE06's were too high by 0.29 eV for each added O (a root mean square; 49% of their size), which misses our bar of 0.2 eV, DD-PBE0's by 49%, HISS's by 41% and r²SCAN's by 27%. HSE06's changes between metals were off by 17% of the measured changes, within our bar of 50%. HSE06's gap of amorphous InGaZnO₄ is 21% under measured ones, and DD-PBE0's and HISS's are 8 to 9% over."], "members": [{"member": "cell 1, site 162", "note": "Its charges' forms lie up to 3.7 Å apart.", "r²SCAN": -0.48, "HSE06": -0.8, "DD-PBE0": -0.8, "HISS": -0.9, "HSE06, relaxed": -0.81}, {"member": "cell 1, site 82", "r²SCAN": -0.29, "HSE06": -0.66, "DD-PBE0": -0.67, "HISS": -0.67, "HSE06, relaxed": -0.64}, {"member": "cell 2, site 158", "note": "Its charges' forms lie up to 2.1 Å apart.", "r²SCAN": -0.44, "HSE06": -0.71, "DD-PBE0": -0.69, "HISS": -0.65, "HSE06, relaxed": -0.71}, {"member": "cell 2, site 93", "note": "Its charges' forms lie up to 8.0 Å apart.", "r²SCAN": -0.67, "HSE06": -1.11, "DD-PBE0": -1.11, "HISS": -1.17, "HSE06, relaxed": -1.11}, {"member": "cell 3, site 127", "note": "Its charges' forms lie up to 6.1 Å apart.", "r²SCAN": -0.19, "HSE06": -0.52, "DD-PBE0": -0.54, "HISS": -0.68, "HSE06, relaxed": -0.55}, {"member": "cell 3, site 137", "note": "Its charges' forms lie up to 5.6 Å apart.", "r²SCAN": 0.11, "HSE06": -0.19, "DD-PBE0": -0.19, "HISS": -0.15, "HSE06, relaxed": -0.23}, {"member": "cell 4, site 146", "note": "Its charges' forms lie up to 6.7 Å apart. A form of it settled lower while its hops were searched.", "r²SCAN": -0.72, "HSE06": -0.96, "DD-PBE0": -0.93, "HISS": -0.85, "HSE06, relaxed": -0.98}, {"member": "cell 4, site 168", "note": "A form of it settled lower while its hops were searched.", "r²SCAN": -0.46, "HSE06": -0.64, "DD-PBE0": -0.54, "HISS": -0.25, "HSE06, relaxed": -0.63}, {"member": "cell 5, site 104", "note": "Its charges' forms lie up to 5.9 Å apart. A form of it settled lower while its hops were searched.", "HSE06, relaxed": -1.96}, {"member": "cell 5, site 122", "note": "Its defect led to a lower form of the cell. Its charges' forms lie up to 3.9 Å apart. A form of it settled lower while its hops were searched.", "r²SCAN": -0.12, "HSE06": -0.92, "DD-PBE0": -1.01, "HISS": -1.17, "HSE06, relaxed": -0.66}, {"member": "cell 6, site 103", "note": "Its charges' forms lie up to 2.4 Å apart.", "r²SCAN": -0.73, "HSE06": -1.22, "DD-PBE0": -1.3, "HISS": -1.62, "HSE06, relaxed": -1.22}, {"member": "cell 6, site 72", "note": "Its charges' forms lie up to 5.1 Å apart. A form of it settled lower while its hops were searched.", "HSE06, relaxed": -0.99}, {"member": "cell 7, site 124", "note": "Its charges' forms lie up to 8.0 Å apart.", "r²SCAN": 0.14, "HSE06": -0.24, "DD-PBE0": -0.26, "HISS": -0.37, "HSE06, relaxed": -0.17}, {"member": "cell 8, site 117", "note": "Its charges' forms lie up to 8.1 Å apart. A form of it settled lower while its hops were searched.", "r²SCAN": -0.5, "HSE06": -0.64, "DD-PBE0": -0.62, "HISS": -0.59, "HSE06, relaxed": -0.62}, {"member": "cell 8, site 137", "note": "Its charges' forms lie up to 3.6 Å apart.", "r²SCAN": -0.78, "HSE06": -1.14, "DD-PBE0": -1.15, "HISS": -1.19}], "agreement": {"margin": 0.05, "all methods": {"on_each_member's_sign": {"agree": 11, "disagree": 2}, "on_each_pair's_order": {"agree": 49, "disagree": 14, "too_close_to_tell": 15}}, "r²SCAN against HSE06, relaxed": {"on_each_member's_sign": {"agree": 10, "disagree": 2}, "on_each_pair's_order": {"agree": 50, "disagree": 2, "too_close_to_tell": 14}, "mean_difference": 0.332, "mean_absolute_difference_as_percent_of_the_mean_size": 47.8, "mean_absolute_difference_in_changes_between_members_as_percent_of_their_mean_size": 39.4}, "HSE06 against HSE06, relaxed": {"on_each_member's_sign": {"agree": 12, "disagree": 0}, "on_each_pair's_order": {"agree": 55, "disagree": 1, "too_close_to_tell": 10}, "mean_difference": -0.0233, "mean_absolute_difference_as_percent_of_the_mean_size": 5.8, "mean_absolute_difference_in_changes_between_members_as_percent_of_their_mean_size": 19.7}, "DD-PBE0 against HSE06, relaxed": {"on_each_member's_sign": {"agree": 12, "disagree": 0}, "on_each_pair's_order": {"agree": 54, "disagree": 3, "too_close_to_tell": 9}, "mean_difference": -0.0275, "mean_absolute_difference_as_percent_of_the_mean_size": 9.2, "mean_absolute_difference_in_changes_between_members_as_percent_of_their_mean_size": 30.5}, "HISS against HSE06, relaxed": {"on_each_member's_sign": {"agree": 12, "disagree": 0}, "on_each_pair's_order": {"agree": 48, "disagree": 6, "too_close_to_tell": 12}, "mean_difference": -0.0617, "mean_absolute_difference_as_percent_of_the_mean_size": 25.2, "mean_absolute_difference_in_changes_between_members_as_percent_of_their_mean_size": 75.4}}}, {"quantity": "the formation energy at charge 0, in eV", "methods_and_checks": ["Plane-wave PAW DFT in our DFT code, in periodic amorphous cells of about 72 metal atoms that a learned potential quenched and r²SCAN relaxed. r²SCAN found the structures, and the hybrids are single points there. DD-PBE0 has 1/ε∞ of exact exchange, and HISS is a double range-separated hybrid. Each site is an O that was chosen at random, apart from its cell's others. \"HSE06, relaxed\" is no single point, but has each structure converged again in HSE06. At each charge DFT relaxed starting structures about the site. Where a first round of those gave a form of the wanted sort, with an even number of electrons, a learned potential proposed more. The lowest form of that sort was taken, which needn't be the lowest in the cell. Where hops were searched, it then settled, step by step, into any lower minimum that it reaches with its charge kept, either over less than 0.2 eV or, if that minimum is no hop away, by a way no higher than its lowest hop. The film wasn't annealed about it. At −2 the added O is an oxide ion like the rest, and is taken to be the one that is left over when all O are matched to the perfect film's sites by the least movement. At 0 two O are bonded, as a peroxide. The first starts lay within about 3.5 Å of the chosen O, and were followed wherever they relaxed to. The charge −1, which has one hole within 4.2 Å of the added O, was searched from their forms. A single hole counts as trapped if two atoms have at least 0.45 of its spin in r²SCAN, by Hirshfeld's moments. r²SCAN tends to spread a hole, and to distort the film too little about it. It may find none where a hybrid would, and the hybrids' single points may bind one too weakly. That, or a missed form, would make the correlation energy U too low. So a hole was also relaxed in HSE06 directly, with the metals pushed back from one O near the defect, and the spin set there. It began from r²SCAN's lowest minimum, or from the form with no hole, and r²SCAN's starts may include its result. In \"HSE06, relaxed\", levels and comparisons between sites take the lower of the two forms, unless that hole went over 4.2 Å away. Where it's over 0.1 eV the lower, those comparisons leave out the other methods' values that involve this charge, as a film's means always do. They leave out those values in every method where HSE06's hole didn't stay at the defect, and r²SCAN's lies over 0.2 eV above one that spread or went elsewhere. A formation energy has the Fermi level at the same method's conduction edge, counts O from ½O₂ at rest, and has Kumagai and Oba's correction for a charge's images. A level (q/q′) is the Fermi level at which those charges' lowest forms tie. Unless they say otherwise, levels are counted from the same method's conduction edge in the perfect cell, with its atoms at rest, so a positive one is in the band. The valence edge is that cell's highest filled level, and a level under it means that the holes would rather be in the band. Two charges' forms may lie at different places, and what is calculated from both then includes the energy of that move. A site that has no such form, as one that traps nothing, has no value. At 30 sites of ten such defects in three compositions, r²SCAN's search was repeated with up to twice the starts and other random shakes. Of their 55 forms, 51 kept their energy within 0.05 eV. The other four differed by 0.3 to 0.5 eV (20 to 35% of r²SCAN's mean gap), two each way, so a search can miss a lower form. In cells four times as large, relaxed again in r²SCAN at the lower cutoff and with no new search, 55 formation energies moved by 0.13 eV, and 39 levels by 0.12 (root mean squares; both about 9% of that gap). Those of charged added O, of two holes and of two trapped electrons moved by up to 0.5. At the same structures, 16 r²SCAN levels differed in VASP by 0.04 eV, and 47 formation energies by 0.08 (root mean squares; 3 and 6% of that gap). From each method's conduction edge, 27 two-electron levels of added O, and of N, F or Cl in an O's place, lay on average 0.60 eV higher in r²SCAN than in the RPA with G₀W₀'s edge, and 0.42 higher in HSE06 (20 and 14% of G₀W₀'s gap). DD-PBE0's and HISS's differed from the RPA's by 2 and 4% of it (root mean squares). No energy or level of this defect in an amorphous film was compared with a measurement, so those and their trends with composition are unchecked. We found no sound measured energy of a peroxide of In, Ga or Zn. In crystals, the enthalpies of making Li₂O₂, SrO₂ and BaO₂ from their metals' oxides and O₂ were compared with measured ones, at 298 K and with r²SCAN's harmonic modes. HSE06's were too high by 0.29 eV for each added O (a root mean square; 49% of their size), which misses our bar of 0.2 eV, DD-PBE0's by 49%, HISS's by 41% and r²SCAN's by 27%. HSE06's changes between metals were off by 17% of the measured changes, within our bar of 50%. HSE06's gap of amorphous InGaZnO₄ is 21% under measured ones, and DD-PBE0's and HISS's are 8 to 9% over."], "members": [{"member": "cell 1, site 162", "r²SCAN": 0.84, "HSE06": 1.03, "DD-PBE0": 1.02, "HISS": 0.95, "HSE06, relaxed": 1.02}, {"member": "cell 1, site 82", "r²SCAN": 0.86, "HSE06": 1.1, "DD-PBE0": 1.09, "HISS": 1.03, "HSE06, relaxed": 1.09}, {"member": "cell 2, site 158", "r²SCAN": 0.05, "HSE06": 0.29, "DD-PBE0": 0.29, "HISS": 0.24, "HSE06, relaxed": 0.29}, {"member": "cell 2, site 93", "r²SCAN": 0.83, "HSE06": 1.02, "DD-PBE0": 1.02, "HISS": 1.02, "HSE06, relaxed": 1.01}, {"member": "cell 3, site 127", "r²SCAN": 0.85, "HSE06": 1.07, "DD-PBE0": 1.07, "HISS": 1.07, "HSE06, relaxed": 1.06}, {"member": "cell 3, site 137", "r²SCAN": 0.93, "HSE06": 1.12, "DD-PBE0": 1.11, "HISS": 1.08, "HSE06, relaxed": 1.13}, {"member": "cell 4, site 146", "note": "A form of it settled lower while its hops were searched.", "r²SCAN": 0.67, "HSE06": 0.93, "DD-PBE0": 0.93, "HISS": 0.9, "HSE06, relaxed": 0.92}, {"member": "cell 4, site 168", "note": "A form of it settled lower while its hops were searched.", "r²SCAN": 0.57, "HSE06": 0.92, "DD-PBE0": 0.94, "HISS": 1.01, "HSE06, relaxed": 0.91}, {"member": "cell 5, site 104", "r²SCAN": 0.87, "HSE06": 1.0, "DD-PBE0": 0.96, "HISS": 0.83, "HSE06, relaxed": 0.98}, {"member": "cell 5, site 122", "note": "Its defect led to a lower form of the cell. A form of it settled lower while its hops were searched.", "r²SCAN": 0.7, "HSE06": 0.95, "DD-PBE0": 0.95, "HISS": 0.9, "HSE06, relaxed": 0.93}, {"member": "cell 6, site 103", "r²SCAN": 0.71, "HSE06": 0.92, "DD-PBE0": 0.92, "HISS": 0.92, "HSE06, relaxed": 0.9}, {"member": "cell 6, site 72", "note": "A form of it settled lower while its hops were searched.", "r²SCAN": 0.81, "HSE06": 0.97, "DD-PBE0": 0.93, "HISS": 0.79, "HSE06, relaxed": 0.96}, {"member": "cell 7, site 124", "r²SCAN": 0.9, "HSE06": 1.1, "DD-PBE0": 1.08, "HISS": 1.01, "HSE06, relaxed": 1.11}, {"member": "cell 7, site 93", "r²SCAN": 0.67, "HSE06": 0.83, "DD-PBE0": 0.8, "HISS": 0.68}, {"member": "cell 8, site 117", "r²SCAN": 1.04, "HSE06": 1.3, "DD-PBE0": 1.3, "HISS": 1.3, "HSE06, relaxed": 1.31}, {"member": "cell 8, site 137", "r²SCAN": 0.9, "HSE06": 1.15, "DD-PBE0": 1.15, "HISS": 1.16}], "agreement": {"margin": 0.05, "all methods": {"on_each_member's_sign": {"agree": 15, "disagree": 0, "too_close_to_tell": 1}, "on_each_pair's_order": {"agree": 68, "disagree": 13, "too_close_to_tell": 39}}, "HSE06 against r²SCAN": {"on_each_member's_sign": {"agree": 15, "disagree": 0, "too_close_to_tell": 1}, "on_each_pair's_order": {"agree": 79, "disagree": 1, "too_close_to_tell": 40}, "mean_difference": 0.219, "mean_absolute_difference_as_percent_of_the_mean_size": 28.7, "mean_absolute_difference_in_changes_between_members_as_percent_of_their_mean_size": 26.9}, "DD-PBE0 against r²SCAN": {"on_each_member's_sign": {"agree": 15, "disagree": 0, "too_close_to_tell": 1}, "on_each_pair's_order": {"agree": 76, "disagree": 1, "too_close_to_tell": 43}, "mean_difference": 0.21, "mean_absolute_difference_as_percent_of_the_mean_size": 27.5, "mean_absolute_difference_in_changes_between_members_as_percent_of_their_mean_size": 34.4}, "HISS against r²SCAN": {"on_each_member's_sign": {"agree": 15, "disagree": 0, "too_close_to_tell": 1}, "on_each_pair's_order": {"agree": 68, "disagree": 13, "too_close_to_tell": 39}, "mean_difference": 0.168, "mean_absolute_difference_as_percent_of_the_mean_size": 23.0, "mean_absolute_difference_in_changes_between_members_as_percent_of_their_mean_size": 60.4}, "HSE06, relaxed against r²SCAN": {"on_each_member's_sign": {"agree": 13, "disagree": 0, "too_close_to_tell": 1}, "on_each_pair's_order": {"agree": 61, "disagree": 0, "too_close_to_tell": 30}, "mean_difference": 0.214, "mean_absolute_difference_as_percent_of_the_mean_size": 28.1, "mean_absolute_difference_in_changes_between_members_as_percent_of_their_mean_size": 26.9}}}, {"quantity": "the formation energy at charge −1, in eV", "methods_and_checks": ["Plane-wave PAW DFT in our DFT code, in periodic amorphous cells of about 72 metal atoms that a learned potential quenched and r²SCAN relaxed. r²SCAN found the structures, and the hybrids are single points there. DD-PBE0 has 1/ε∞ of exact exchange, and HISS is a double range-separated hybrid. Each site is an O that was chosen at random, apart from its cell's others. \"HSE06, relaxed\" is no single point, but has each structure converged again in HSE06. At each charge DFT relaxed starting structures about the site. Where a first round of those gave a form of the wanted sort, with an even number of electrons, a learned potential proposed more. The lowest form of that sort was taken, which needn't be the lowest in the cell. Where hops were searched, it then settled, step by step, into any lower minimum that it reaches with its charge kept, either over less than 0.2 eV or, if that minimum is no hop away, by a way no higher than its lowest hop. The film wasn't annealed about it. At −2 the added O is an oxide ion like the rest, and is taken to be the one that is left over when all O are matched to the perfect film's sites by the least movement. At 0 two O are bonded, as a peroxide. The first starts lay within about 3.5 Å of the chosen O, and were followed wherever they relaxed to. The charge −1, which has one hole within 4.2 Å of the added O, was searched from their forms. A single hole counts as trapped if two atoms have at least 0.45 of its spin in r²SCAN, by Hirshfeld's moments. r²SCAN tends to spread a hole, and to distort the film too little about it. It may find none where a hybrid would, and the hybrids' single points may bind one too weakly. That, or a missed form, would make the correlation energy U too low. So a hole was also relaxed in HSE06 directly, with the metals pushed back from one O near the defect, and the spin set there. It began from r²SCAN's lowest minimum, or from the form with no hole, and r²SCAN's starts may include its result. In \"HSE06, relaxed\", levels and comparisons between sites take the lower of the two forms, unless that hole went over 4.2 Å away. Where it's over 0.1 eV the lower, those comparisons leave out the other methods' values that involve this charge, as a film's means always do. They leave out those values in every method where HSE06's hole didn't stay at the defect, and r²SCAN's lies over 0.2 eV above one that spread or went elsewhere. A formation energy has the Fermi level at the same method's conduction edge, counts O from ½O₂ at rest, and has Kumagai and Oba's correction for a charge's images. A level (q/q′) is the Fermi level at which those charges' lowest forms tie. Unless they say otherwise, levels are counted from the same method's conduction edge in the perfect cell, with its atoms at rest, so a positive one is in the band. The valence edge is that cell's highest filled level, and a level under it means that the holes would rather be in the band. Two charges' forms may lie at different places, and what is calculated from both then includes the energy of that move. A site that has no such form, as one that traps nothing, has no value. At 30 sites of ten such defects in three compositions, r²SCAN's search was repeated with up to twice the starts and other random shakes. Of their 55 forms, 51 kept their energy within 0.05 eV. The other four differed by 0.3 to 0.5 eV (20 to 35% of r²SCAN's mean gap), two each way, so a search can miss a lower form. In cells four times as large, relaxed again in r²SCAN at the lower cutoff and with no new search, 55 formation energies moved by 0.13 eV, and 39 levels by 0.12 (root mean squares; both about 9% of that gap). Those of charged added O, of two holes and of two trapped electrons moved by up to 0.5. At the same structures, 16 r²SCAN levels differed in VASP by 0.04 eV, and 47 formation energies by 0.08 (root mean squares; 3 and 6% of that gap). From each method's conduction edge, 27 two-electron levels of added O, and of N, F or Cl in an O's place, lay on average 0.60 eV higher in r²SCAN than in the RPA with G₀W₀'s edge, and 0.42 higher in HSE06 (20 and 14% of G₀W₀'s gap). DD-PBE0's and HISS's differed from the RPA's by 2 and 4% of it (root mean squares). No energy or level of this defect in an amorphous film was compared with a measurement, so those and their trends with composition are unchecked. We found no sound measured energy of a peroxide of In, Ga or Zn. In crystals, the enthalpies of making Li₂O₂, SrO₂ and BaO₂ from their metals' oxides and O₂ were compared with measured ones, at 298 K and with r²SCAN's harmonic modes. HSE06's were too high by 0.29 eV for each added O (a root mean square; 49% of their size), which misses our bar of 0.2 eV, DD-PBE0's by 49%, HISS's by 41% and r²SCAN's by 27%. HSE06's changes between metals were off by 17% of the measured changes, within our bar of 50%. HSE06's gap of amorphous InGaZnO₄ is 21% under measured ones, and DD-PBE0's and HISS's are 8 to 9% over."], "members": [{"member": "cell 1, site 162", "note": "Its own metals are InGaZn.", "r²SCAN": 0.34, "HSE06": 0.57, "DD-PBE0": 0.14, "HISS": 0.21, "HSE06, relaxed": 0.54}, {"member": "cell 1, site 82", "note": "Its own metals are In3Zn.", "r²SCAN": 0.07, "HSE06": 0.38, "DD-PBE0": -0.05, "HISS": -0.03, "HSE06, relaxed": 0.33}, {"member": "cell 2, site 158", "note": "Its own metals are In2.", "r²SCAN": -0.21, "HSE06": -0.02, "DD-PBE0": -0.47, "HISS": -0.54, "HSE06, relaxed": -0.06}, {"member": "cell 2, site 93", "note": "Its own metals are GaZn2.", "r²SCAN": 0.47, "HSE06": 0.72, "DD-PBE0": 0.29, "HISS": 0.3, "HSE06, relaxed": 0.68}, {"member": "cell 3, site 127", "note": "Its own metals are Ga2Zn.", "r²SCAN": -0.12, "HSE06": 0.13, "DD-PBE0": -0.28, "HISS": -0.17, "HSE06, relaxed": 0.09}, {"member": "cell 3, site 137", "note": "Its own metals are InGaZn.", "r²SCAN": -0.09, "HSE06": 0.01, "DD-PBE0": -0.45, "HISS": -0.57, "HSE06, relaxed": 0.01}, {"member": "cell 4, site 146", "note": "Its own metals are InGa2.", "r²SCAN": 0.02, "HSE06": 0.18, "DD-PBE0": -0.29, "HISS": -0.46, "HSE06, relaxed": 0.15}, {"member": "cell 4, site 168", "note": "Its own metals are In3.", "r²SCAN": -0.21, "HSE06": 0.04, "DD-PBE0": -0.43, "HISS": -0.51, "HSE06, relaxed": 0.0}, {"member": "cell 5, site 104", "note": "Its own metals are In2GaZn.", "HSE06, relaxed": 0.66}, {"member": "cell 5, site 122", "note": "Its own metals are InGa2. Its defect led to a lower form of the cell.", "r²SCAN": -0.47, "HSE06": 0.03, "DD-PBE0": -0.36, "HISS": -0.3, "HSE06, relaxed": -0.14}, {"member": "cell 6, site 103", "note": "Its own metals are InGa2.", "r²SCAN": 0.06, "HSE06": 0.36, "DD-PBE0": -0.04, "HISS": 0.13, "HSE06, relaxed": 0.31}, {"member": "cell 6, site 72", "note": "Its own metals are InGaZn.", "HSE06, relaxed": 0.33}, {"member": "cell 7, site 124", "note": "Its own metals are InGa2.", "r²SCAN": -0.37, "HSE06": -0.16, "DD-PBE0": -0.61, "HISS": -0.64, "HSE06, relaxed": -0.24}, {"member": "cell 7, site 93", "note": "Its own metals are InGa2.", "HSE06, relaxed": 0.07}, {"member": "cell 8, site 117", "note": "Its own metals are In2Ga.", "r²SCAN": 0.09, "HSE06": 0.31, "DD-PBE0": -0.12, "HISS": -0.09, "HSE06, relaxed": 0.27}, {"member": "cell 8, site 137", "note": "Its own metals are In2Ga.", "r²SCAN": 0.39, "HSE06": 0.67, "DD-PBE0": 0.25, "HISS": 0.34, "HSE06, relaxed": 0.65}], "agreement": {"margin": 0.05, "all methods": {"on_each_member's_sign": {"agree": 4, "disagree": 3, "too_close_to_tell": 6}, "on_each_pair's_order": {"agree": 60, "disagree": 7, "too_close_to_tell": 11}}, "r²SCAN against HSE06, relaxed": {"on_each_member's_sign": {"agree": 9, "disagree": 1, "too_close_to_tell": 3}, "on_each_pair's_order": {"agree": 67, "disagree": 1, "too_close_to_tell": 10}, "mean_difference": -0.202, "mean_absolute_difference_as_percent_of_the_mean_size": 75.5, "mean_absolute_difference_in_changes_between_members_as_percent_of_their_mean_size": 21.4}, "HSE06 against HSE06, relaxed": {"on_each_member's_sign": {"agree": 9, "disagree": 0, "too_close_to_tell": 4}, "on_each_pair's_order": {"agree": 69, "disagree": 0, "too_close_to_tell": 9}, "mean_difference": 0.0485, "mean_absolute_difference_as_percent_of_the_mean_size": 18.2, "mean_absolute_difference_in_changes_between_members_as_percent_of_their_mean_size": 10.7}, "DD-PBE0 against HSE06, relaxed": {"on_each_member's_sign": {"agree": 6, "disagree": 3, "too_close_to_tell": 4}, "on_each_pair's_order": {"agree": 68, "disagree": 3, "too_close_to_tell": 7}, "mean_difference": -0.385, "mean_absolute_difference_as_percent_of_the_mean_size": 144.4, "mean_absolute_difference_in_changes_between_members_as_percent_of_their_mean_size": 16.9}, "HISS against HSE06, relaxed": {"on_each_member's_sign": {"agree": 7, "disagree": 3, "too_close_to_tell": 3}, "on_each_pair's_order": {"agree": 66, "disagree": 5, "too_close_to_tell": 7}, "mean_difference": -0.378, "mean_absolute_difference_as_percent_of_the_mean_size": 141.8, "mean_absolute_difference_in_changes_between_members_as_percent_of_their_mean_size": 46.7}}}, {"quantity": "the formation energy at charge −2, in eV", "methods_and_checks": ["Plane-wave PAW DFT in our DFT code, in periodic amorphous cells of about 72 metal atoms that a learned potential quenched and r²SCAN relaxed. r²SCAN found the structures, and the hybrids are single points there. DD-PBE0 has 1/ε∞ of exact exchange, and HISS is a double range-separated hybrid. Each site is an O that was chosen at random, apart from its cell's others. \"HSE06, relaxed\" is no single point, but has each structure converged again in HSE06. At each charge DFT relaxed starting structures about the site. Where a first round of those gave a form of the wanted sort, with an even number of electrons, a learned potential proposed more. The lowest form of that sort was taken, which needn't be the lowest in the cell. Where hops were searched, it then settled, step by step, into any lower minimum that it reaches with its charge kept, either over less than 0.2 eV or, if that minimum is no hop away, by a way no higher than its lowest hop. The film wasn't annealed about it. At −2 the added O is an oxide ion like the rest, and is taken to be the one that is left over when all O are matched to the perfect film's sites by the least movement. At 0 two O are bonded, as a peroxide. The first starts lay within about 3.5 Å of the chosen O, and were followed wherever they relaxed to. The charge −1, which has one hole within 4.2 Å of the added O, was searched from their forms. A single hole counts as trapped if two atoms have at least 0.45 of its spin in r²SCAN, by Hirshfeld's moments. r²SCAN tends to spread a hole, and to distort the film too little about it. It may find none where a hybrid would, and the hybrids' single points may bind one too weakly. That, or a missed form, would make the correlation energy U too low. So a hole was also relaxed in HSE06 directly, with the metals pushed back from one O near the defect, and the spin set there. It began from r²SCAN's lowest minimum, or from the form with no hole, and r²SCAN's starts may include its result. In \"HSE06, relaxed\", levels and comparisons between sites take the lower of the two forms, unless that hole went over 4.2 Å away. Where it's over 0.1 eV the lower, those comparisons leave out the other methods' values that involve this charge, as a film's means always do. They leave out those values in every method where HSE06's hole didn't stay at the defect, and r²SCAN's lies over 0.2 eV above one that spread or went elsewhere. A formation energy has the Fermi level at the same method's conduction edge, counts O from ½O₂ at rest, and has Kumagai and Oba's correction for a charge's images. A level (q/q′) is the Fermi level at which those charges' lowest forms tie. Unless they say otherwise, levels are counted from the same method's conduction edge in the perfect cell, with its atoms at rest, so a positive one is in the band. The valence edge is that cell's highest filled level, and a level under it means that the holes would rather be in the band. Two charges' forms may lie at different places, and what is calculated from both then includes the energy of that move. A site that has no such form, as one that traps nothing, has no value. At 30 sites of ten such defects in three compositions, r²SCAN's search was repeated with up to twice the starts and other random shakes. Of their 55 forms, 51 kept their energy within 0.05 eV. The other four differed by 0.3 to 0.5 eV (20 to 35% of r²SCAN's mean gap), two each way, so a search can miss a lower form. In cells four times as large, relaxed again in r²SCAN at the lower cutoff and with no new search, 55 formation energies moved by 0.13 eV, and 39 levels by 0.12 (root mean squares; both about 9% of that gap). Those of charged added O, of two holes and of two trapped electrons moved by up to 0.5. At the same structures, 16 r²SCAN levels differed in VASP by 0.04 eV, and 47 formation energies by 0.08 (root mean squares; 3 and 6% of that gap). From each method's conduction edge, 27 two-electron levels of added O, and of N, F or Cl in an O's place, lay on average 0.60 eV higher in r²SCAN than in the RPA with G₀W₀'s edge, and 0.42 higher in HSE06 (20 and 14% of G₀W₀'s gap). DD-PBE0's and HISS's differed from the RPA's by 2 and 4% of it (root mean squares). No energy or level of this defect in an amorphous film was compared with a measurement, so those and their trends with composition are unchecked. We found no sound measured energy of a peroxide of In, Ga or Zn. In crystals, the enthalpies of making Li₂O₂, SrO₂ and BaO₂ from their metals' oxides and O₂ were compared with measured ones, at 298 K and with r²SCAN's harmonic modes. HSE06's were too high by 0.29 eV for each added O (a root mean square; 49% of their size), which misses our bar of 0.2 eV, DD-PBE0's by 49%, HISS's by 41% and r²SCAN's by 27%. HSE06's changes between metals were off by 17% of the measured changes, within our bar of 50%. HSE06's gap of amorphous InGaZnO₄ is 21% under measured ones, and DD-PBE0's and HISS's are 8 to 9% over."], "members": [{"member": "cell 1, site 162", "note": "Its own metals are In2GaZn.", "r²SCAN": -0.64, "HSE06": -0.69, "DD-PBE0": -1.54, "HISS": -1.43, "HSE06, relaxed": -0.76}, {"member": "cell 1, site 82", "note": "Its own metals are In3Zn.", "r²SCAN": -1.01, "HSE06": -1.01, "DD-PBE0": -1.85, "HISS": -1.77, "HSE06, relaxed": -1.07}, {"member": "cell 2, site 158", "note": "Its own metals are In3.", "r²SCAN": -0.91, "HSE06": -1.04, "DD-PBE0": -1.92, "HISS": -1.95, "HSE06, relaxed": -1.11}, {"member": "cell 2, site 93", "note": "Its own metals are GaZn2.", "r²SCAN": -0.55, "HSE06": -0.68, "DD-PBE0": -1.56, "HISS": -1.58, "HSE06, relaxed": -0.75}, {"member": "cell 3, site 127", "note": "Its own metals are Ga2Zn.", "r²SCAN": -1.27, "HSE06": -1.33, "DD-PBE0": -2.17, "HISS": -2.1, "HSE06, relaxed": -1.42}, {"member": "cell 3, site 137", "note": "Its own metals are InGa2Zn.", "r²SCAN": -1.01, "HSE06": -1.28, "DD-PBE0": -2.19, "HISS": -2.37, "HSE06, relaxed": -1.33}, {"member": "cell 4, site 146", "note": "Its own metals are In2Ga2.", "r²SCAN": -1.36, "HSE06": -1.52, "DD-PBE0": -2.44, "HISS": -2.67, "HSE06, relaxed": -1.6}, {"member": "cell 4, site 168", "note": "Its own metals are In2Ga.", "r²SCAN": -1.45, "HSE06": -1.47, "DD-PBE0": -2.33, "HISS": -2.27, "HSE06, relaxed": -1.55}, {"member": "cell 5, site 104", "note": "Its own metals are In2GaZn. A form of it settled lower while its hops were searched.", "r²SCAN": -1.3, "HSE06": -1.57, "DD-PBE0": -2.49, "HISS": -2.76, "HSE06, relaxed": -1.62}, {"member": "cell 5, site 122", "note": "Its own metals are InGa3. Its defect led to a lower form of the cell.", "r²SCAN": -1.76, "HSE06": -1.8, "DD-PBE0": -2.67, "HISS": -2.68, "HSE06, relaxed": -1.87}, {"member": "cell 6, site 103", "note": "Its own metals are InGa2Zn.", "r²SCAN": -1.31, "HSE06": -1.43, "DD-PBE0": -2.3, "HISS": -2.28, "HSE06, relaxed": -1.5}, {"member": "cell 6, site 72", "note": "Its own metals are InGaZn. A form of it settled lower while its hops were searched.", "r²SCAN": -1.15, "HSE06": -1.2, "DD-PBE0": -2.06, "HISS": -2.0, "HSE06, relaxed": -1.29}, {"member": "cell 7, site 124", "note": "Its own metals are In2Ga2.", "r²SCAN": -1.51, "HSE06": -1.66, "DD-PBE0": -2.55, "HISS": -2.66, "HSE06, relaxed": -1.77}, {"member": "cell 7, site 93", "note": "Its own metals are InGa2.", "r²SCAN": -0.98, "HSE06": -1.08, "DD-PBE0": -1.98, "HISS": -2.03, "HSE06, relaxed": -1.16}, {"member": "cell 8, site 117", "note": "Its own metals are In3Ga. A form of it settled lower while its hops were searched.", "r²SCAN": -1.36, "HSE06": -1.32, "DD-PBE0": -2.16, "HISS": -2.07, "HSE06, relaxed": -1.39}, {"member": "cell 8, site 137", "note": "Its own metals are In2Ga2.", "r²SCAN": -0.91, "HSE06": -0.95, "DD-PBE0": -1.79, "HISS": -1.67, "HSE06, relaxed": -0.99}], "agreement": {"margin": 0.05, "all methods": {"on_each_member's_sign": {"agree": 16, "disagree": 0}, "on_each_pair's_order": {"agree": 88, "disagree": 13, "too_close_to_tell": 19}}, "HSE06 against r²SCAN": {"on_each_member's_sign": {"agree": 16, "disagree": 0}, "on_each_pair's_order": {"agree": 98, "disagree": 3, "too_close_to_tell": 19}, "mean_difference": -0.0969, "mean_absolute_difference_as_percent_of_the_mean_size": 8.8, "mean_absolute_difference_in_changes_between_members_as_percent_of_their_mean_size": 26.8}, "DD-PBE0 against r²SCAN": {"on_each_member's_sign": {"agree": 16, "disagree": 0}, "on_each_pair's_order": {"agree": 99, "disagree": 5, "too_close_to_tell": 16}, "mean_difference": -0.97, "mean_absolute_difference_as_percent_of_the_mean_size": 84.0, "mean_absolute_difference_in_changes_between_members_as_percent_of_their_mean_size": 34.9}, "HISS against r²SCAN": {"on_each_member's_sign": {"agree": 16, "disagree": 0}, "on_each_pair's_order": {"agree": 89, "disagree": 13, "too_close_to_tell": 18}, "mean_difference": -0.988, "mean_absolute_difference_as_percent_of_the_mean_size": 85.6, "mean_absolute_difference_in_changes_between_members_as_percent_of_their_mean_size": 70.8}, "HSE06, relaxed against r²SCAN": {"on_each_member's_sign": {"agree": 16, "disagree": 0}, "on_each_pair's_order": {"agree": 100, "disagree": 2, "too_close_to_tell": 18}, "mean_difference": -0.169, "mean_absolute_difference_as_percent_of_the_mean_size": 14.6, "mean_absolute_difference_in_changes_between_members_as_percent_of_their_mean_size": 27.3}}}]}